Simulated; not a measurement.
{"material": "Tl in Mo at 400 K", "family": "solutes at the grain boundaries of liners, plugs and other chip metals", "design": {"metal": "Mo", "solute": "Tl", "kelvin": 400}, "subject": "A solute's segregation to high-angle grain boundaries of a metal", "method": "The DFT code: r²SCAN with PAW at 420 eV and Gaussian smearing of 0.2 eV, extrapolated to none, with spin where the host is Co, and a starting spin on solutes that may keep one. One solute lies in a crystal of 96 to 128 atoms, or at one of three high-angle boundaries in a periodic bicrystal of 80 to 112. The learned potential PET-OMat (or PET-MAD, for Ti, and for O and F in Co, Mo and W) picks up to four sites at each, and DFT relaxes them. The boundaries' widths, the harmonic vibrations and the thermal expansion come from such a potential. White and Coghlan's isotherm combines the sites. Each energy is corrected, from DFT's stress, for the strain that the cell would release if the grain could swell or the boundary widen. The boundary's stiffness is the potential's.", "check_against_measurements": {"summary": "No usable free energy of one solute was found measured in any of these metals, so the checks are on others. On fourteen pairs in Cu, Ni, Al, Pt and Nb, the change between two solutes was 0.28 eV off, against 0.46 for predicting no change, and on ten in Fe it was 0.55 against 0.35, mostly since P and S were 1.1 and 0.7 eV too strong, with nearly every large change in the right direction. The measured values were about 0.6 of ours, so the error grows with the strength. Four pairs in hcp metals were checked, which is too few for a verdict. Ca and Y in Mg (−0.37 and −0.25 eV) were near the −0.32 and −0.27 that we derived from single boundaries' profiles (Mouhib 2024, whose own value from the peak is about −0.16, and Robson 2016). Co and Cr in Zr were too strong by 1.2 and 0.5 eV, against tracer diffusion's −0.07 and 0 (Corvalán Moya 2007), and the cause is unchecked. In an as-grown Ru film, which needn't be at equilibrium, one impurity that segregates in our calculation wasn't enriched at the boundaries (Wang and co-workers). Nothing checks the deepest site or the added volume, and the clean boundaries' energies, which the reports print, failed a check against hot metals, by threefold in W and Mo.", "properties": {"free energy of segregation to the boundaries": {"bar": "unchecked", "least_change_taken_as_resolved": "0.7 eV"}}, "failed": {"a clean boundary's energy": "an error in a change of 0.60 in the logarithm, against a bar of 0.30 and 0.50 for predicting no change"}}, "limits": "Three ordered boundaries stand for a polycrystal's. The sites fill independently, so solutes neither attract nor repel one another, beyond their own images 5 to 10 Å away. Whether the solute would dissolve or precipitate isn't tested. A site is set aside if the boundary rebuilds around it and stays so without the solute. In the small cell one grain can slide about 1 Å towards a solute. Such sites are kept, and their number is rough. A solute with no preference comes out near −0.05 eV, since the sites that are counted can make several monolayers. The boundaries in Ti, hcp Co and Au include twins or other boundaries of low energy, since some that are more general rebuild in the potential. r²SCAN in the DFT code gives hcp Co a fault of −75 mJ/m², against a measured 27 (Korner 1983), and magnetises Pd, which is held nonmagnetic here. The causes are unchecked. A solute with spin starts from one state in each cell, and no lower one is sought. In test cells of non-magnetic metals, of which only Cu's had a grain boundary, other starts lowered none by more than 0.13 eV, except Co in Au (0.7 eV). At the twist boundaries of Ti and hcp Co, the k-mesh lacks some of the cell's symmetry along its long axis, which the DFT code may warn of. The effect wasn't measured.", "values": [{"property": "volume that one dissolved atom adds", "value": 5.372, "unit": "Å³"}, {"property": "free energy of segregation to the boundaries", "value": -1.397, "unit": "eV"}, {"property": "segregation energy at the deepest site that was calculated", "value": -1.609, "unit": "eV"}], "free_energy_of_segregation_eV_by_kelvin": {"400": -1.397, "500": -1.365, "600": -1.333, "700": -1.302, "800": -1.274, "900": -1.249}, "report": "Mo is bcc here, with a = 3.151 Å and a bulk modulus of 271 GPa.\nIn the grain, Tl (in place of one Mo, 14 neighbours at 2.82–3.14 Å and the next at 4.48) changes the volume by +5.37 Å³, or +34% of one Mo atom's. The learned potential PET-OMat relaxed that cell, and r²SCAN relaxed it further.\nThe energy to move one Tl from the grain to each site, without vibrations, so that a negative one attracts it. The learned potential PET-OMat picked and first relaxed these sites, and r²SCAN in the DFT code relaxed them further wherever its forces asked for that. A site's number names a place in that clean boundary, and is the same for every solute in this metal. Its count can take in other sites that are nearly alike.\n  Σ3(111) tilt, clean 2.05 J/m² at 0 K:\n    -1.61 eV, counted as 5.8 sites/nm² (in place of one Mo, 0.0 Å from site 3, 14 neighbours at 2.88–3.32 Å and the next at 4.45)\n    -0.94 eV, counted as 11.6 sites/nm² (in place of one Mo, 0.4 Å from site 2, 10 neighbours at 2.74–3.21 Å and the next at 3.42)\n    -0.47 eV, counted as 11.6 sites/nm² (in place of one Mo, 0.1 Å from site 1, with like sites only 2.45 Å apart, 11 neighbours at 2.58–3.03 Å and the next at 4.05)\n  Σ5(310) tilt, clean 1.83 J/m² at 0 K:\n    -1.00 eV, counted as 6.4 sites/nm² (in place of one Mo, 0.2 Å from site 1, 14 neighbours at 2.72–3.38 Å and the next at 4.08)\n    -0.73 eV, counted as 12.7 sites/nm² (in place of one Mo, 0.1 Å from site 2, with like sites only 2.54 Å apart, 13 neighbours at 2.65–3.32 Å and the next at 3.91)\n    -0.50 eV, counted as 12.7 sites/nm² (in place of one Mo, 0.1 Å from site 3, 13 neighbours at 2.75–3.21 Å and the next at 3.95)\n  Σ5(210) tilt, clean 2.24 J/m² at 0 K:\n    -1.57 eV, counted as 4.5 sites/nm² (in place of one Mo, 0.2 Å from site 3, 12 neighbours at 2.65–3.33 Å and the next at 3.80)\n    -1.49 eV, counted as 4.5 sites/nm² (in place of one Mo, 0.2 Å from site 2, 16 neighbours at 2.90–3.62 Å and the next at 4.52)\n    -1.47 eV, counted as 4.5 sites/nm² (in place of one Mo, 0.1 Å from site 4, 12 neighbours at 2.65–3.31 Å and the next at 3.84)\n    Sites set aside, since the metal stayed rebuilt in the potential once the solute was gone: 1.\nTo the three boundaries together, at 400 K and a quarter of a monolayer, the free energy of segregation is -1.40 eV. It would be -1.49 without the vibrations and thermal expansion, which are the learned potential's, on the structures that it relaxed.", "cells": [{"cell": "clean grain", "k_mesh": [6, 6, 6], "energy_eV": -635852.1504372944, "stress_GPa": [[0.0661, 0.0, -0.0], [0.0, 0.0661, 0.0], [-0.0, 0.0, 0.0661]], "total_site_moment_bohr_magnetons": 0.0, "start_made_by": "the ideal lattice", "start_angstrom": {"symbols": ["Mo", "Mo", "Mo", "Mo", "Mo", "Mo", "Mo", "Mo", "Mo", "Mo", "Mo", "Mo", "Mo", "Mo", "Mo", "Mo", "Mo", "Mo", "Mo", "Mo", "Mo", "Mo", "Mo", "Mo", "Mo", "Mo", "Mo", "Mo", "Mo", "Mo", "Mo", "Mo", "Mo", "Mo", "Mo", "Mo", "Mo", "Mo", "Mo", "Mo", "Mo", "Mo", "Mo", "Mo", "Mo", "Mo", "Mo", "Mo", "Mo", "Mo", "Mo", "Mo", "Mo", "Mo", "Mo", "Mo", "Mo", "Mo", "Mo", "Mo", "Mo", "Mo", "Mo", "Mo", "Mo", "Mo", "Mo", "Mo", "Mo", "Mo", "Mo", "Mo", "Mo", "Mo", "Mo", "Mo", "Mo", "Mo", "Mo", "Mo", "Mo", "Mo", "Mo", "Mo", "Mo", "Mo", "Mo", "Mo", "Mo", "Mo", "Mo", "Mo", "Mo", "Mo", "Mo", "Mo", "Mo", "Mo", "Mo", "Mo", "Mo", "Mo", "Mo", "Mo", "Mo", "Mo", "Mo", "Mo", "Mo", "Mo", "Mo", "Mo", "Mo", "Mo", "Mo", "Mo", "Mo", "Mo", "Mo", "Mo", "Mo", "Mo", "Mo", "Mo", "Mo", "Mo", "Mo", "Mo"], "cell": [[12.6044, 0.0, 0.0], [0.0, 12.6044, 0.0], [0.0, 0.0, 12.6044]], "positions": [[0.0, 0.0, 0.0], [1.57555, 1.57555, 1.57555], [0.0, 0.0, 3.1511], [1.57555, 1.57555, 4.72665], [0.0, 0.0, 6.3022], [1.57555, 1.57555, 7.87775], [0.0, 0.0, 9.4533], [1.57555, 1.57555, 11.02885], [0.0, 3.1511, 0.0], [1.57555, 4.72665, 1.57555], [0.0, 3.1511, 3.1511], [1.57555, 4.72665, 4.72665], [0.0, 3.1511, 6.3022], [1.57555, 4.72665, 7.87775], [0.0, 3.1511, 9.4533], [1.57555, 4.72665, 11.02885], [0.0, 6.3022, 0.0], [1.57555, 7.87775, 1.57555], [0.0, 6.3022, 3.1511], [1.57555, 7.87775, 4.72665], [0.0, 6.3022, 6.3022], [1.57555, 7.87775, 7.87775], [0.0, 6.3022, 9.4533], [1.57555, 7.87775, 11.02885], [0.0, 9.4533, 0.0], [1.57555, 11.02885, 1.57555], [0.0, 9.4533, 3.1511], [1.57555, 11.02885, 4.72665], [0.0, 9.4533, 6.3022], [1.57555, 11.02885, 7.87775], [0.0, 9.4533, 9.4533], [1.57555, 11.02885, 11.02885], [3.1511, 0.0, 0.0], [4.72665, 1.57555, 1.57555], [3.1511, 0.0, 3.1511], [4.72665, 1.57555, 4.72665], [3.1511, 0.0, 6.3022], [4.72665, 1.57555, 7.87775], [3.1511, 0.0, 9.4533], [4.72665, 1.57555, 11.02885], [3.1511, 3.1511, 0.0], [4.72665, 4.72665, 1.57555], [3.1511, 3.1511, 3.1511], [4.72665, 4.72665, 4.72665], [3.1511, 3.1511, 6.3022], [4.72665, 4.72665, 7.87775], [3.1511, 3.1511, 9.4533], [4.72665, 4.72665, 11.02885], [3.1511, 6.3022, 0.0], [4.72665, 7.87775, 1.57555], [3.1511, 6.3022, 3.1511], [4.72665, 7.87775, 4.72665], [3.1511, 6.3022, 6.3022], [4.72665, 7.87775, 7.87775], [3.1511, 6.3022, 9.4533], [4.72665, 7.87775, 11.02885], [3.1511, 9.4533, 0.0], [4.72665, 11.02885, 1.57555], [3.1511, 9.4533, 3.1511], [4.72665, 11.02885, 4.72665], [3.1511, 9.4533, 6.3022], [4.72665, 11.02885, 7.87775], [3.1511, 9.4533, 9.4533], [4.72665, 11.02885, 11.02885], [6.3022, 0.0, 0.0], [7.87775, 1.57555, 1.57555], [6.3022, 0.0, 3.1511], [7.87775, 1.57555, 4.72665], [6.3022, 0.0, 6.3022], [7.87775, 1.57555, 7.87775], [6.3022, 0.0, 9.4533], [7.87775, 1.57555, 11.02885], [6.3022, 3.1511, 0.0], [7.87775, 4.72665, 1.57555], [6.3022, 3.1511, 3.1511], [7.87775, 4.72665, 4.72665], [6.3022, 3.1511, 6.3022], [7.87775, 4.72665, 7.87775], [6.3022, 3.1511, 9.4533], [7.87775, 4.72665, 11.02885], [6.3022, 6.3022, 0.0], [7.87775, 7.87775, 1.57555], [6.3022, 6.3022, 3.1511], [7.87775, 7.87775, 4.72665], [6.3022, 6.3022, 6.3022], [7.87775, 7.87775, 7.87775], [6.3022, 6.3022, 9.4533], [7.87775, 7.87775, 11.02885], [6.3022, 9.4533, 0.0], [7.87775, 11.02885, 1.57555], [6.3022, 9.4533, 3.1511], [7.87775, 11.02885, 4.72665], [6.3022, 9.4533, 6.3022], [7.87775, 11.02885, 7.87775], [6.3022, 9.4533, 9.4533], [7.87775, 11.02885, 11.02885], [9.4533, 0.0, 0.0], [11.02885, 1.57555, 1.57555], [9.4533, 0.0, 3.1511], [11.02885, 1.57555, 4.72665], [9.4533, 0.0, 6.3022], [11.02885, 1.57555, 7.87775], [9.4533, 0.0, 9.4533], [11.02885, 1.57555, 11.02885], [9.4533, 3.1511, 0.0], [11.02885, 4.72665, 1.57555], [9.4533, 3.1511, 3.1511], [11.02885, 4.72665, 4.72665], [9.4533, 3.1511, 6.3022], [11.02885, 4.72665, 7.87775], [9.4533, 3.1511, 9.4533], [11.02885, 4.72665, 11.02885], [9.4533, 6.3022, 0.0], [11.02885, 7.87775, 1.57555], [9.4533, 6.3022, 3.1511], [11.02885, 7.87775, 4.72665], [9.4533, 6.3022, 6.3022], [11.02885, 7.87775, 7.87775], [9.4533, 6.3022, 9.4533], [11.02885, 7.87775, 11.02885], [9.4533, 9.4533, 0.0], [11.02885, 11.02885, 1.57555], [9.4533, 9.4533, 3.1511], [11.02885, 11.02885, 4.72665], [9.4533, 9.4533, 6.3022], [11.02885, 11.02885, 7.87775], [9.4533, 9.4533, 9.4533], [11.02885, 11.02885, 11.02885]]}, "relaxed_by_dft_angstrom": {"symbols": ["Mo", "Mo", "Mo", "Mo", "Mo", "Mo", "Mo", "Mo", "Mo", "Mo", "Mo", "Mo", "Mo", "Mo", "Mo", "Mo", "Mo", "Mo", "Mo", "Mo", "Mo", "Mo", "Mo", "Mo", "Mo", "Mo", "Mo", "Mo", "Mo", "Mo", "Mo", "Mo", "Mo", "Mo", "Mo", "Mo", "Mo", "Mo", "Mo", "Mo", "Mo", "Mo", "Mo", "Mo", "Mo", "Mo", "Mo", "Mo", "Mo", "Mo", "Mo", "Mo", "Mo", "Mo", "Mo", "Mo", "Mo", "Mo", "Mo", "Mo", "Mo", "Mo", "Mo", "Mo", "Mo", "Mo", "Mo", "Mo", "Mo", "Mo", "Mo", "Mo", "Mo", "Mo", "Mo", "Mo", "Mo", "Mo", "Mo", "Mo", "Mo", "Mo", "Mo", "Mo", "Mo", "Mo", "Mo", "Mo", "Mo", "Mo", "Mo", "Mo", "Mo", "Mo", "Mo", "Mo", "Mo", "Mo", "Mo", "Mo", "Mo", "Mo", "Mo", "Mo", "Mo", "Mo", "Mo", "Mo", "Mo", "Mo", "Mo", "Mo", "Mo", "Mo", "Mo", "Mo", "Mo", "Mo", "Mo", "Mo", "Mo", "Mo", "Mo", "Mo", "Mo", "Mo", "Mo", "Mo"], "cell": [[12.6044, 0.0, 0.0], [0.0, 12.6044, 0.0], [0.0, 0.0, 12.6044]], "positions": [[0.0, 0.0, 0.0], [1.57555, 1.57555, 1.57555], [0.0, 0.0, 3.1511], [1.57555, 1.57555, 4.72665], [0.0, 0.0, 6.3022], [1.57555, 1.57555, 7.87775], [0.0, 0.0, 9.4533], [1.57555, 1.57555, 11.02885], [0.0, 3.1511, 0.0], [1.57555, 4.72665, 1.57555], [0.0, 3.1511, 3.1511], [1.57555, 4.72665, 4.72665], [0.0, 3.1511, 6.3022], [1.57555, 4.72665, 7.87775], [0.0, 3.1511, 9.4533], [1.57555, 4.72665, 11.02885], [0.0, 6.3022, 0.0], [1.57555, 7.87775, 1.57555], [0.0, 6.3022, 3.1511], [1.57555, 7.87775, 4.72665], [0.0, 6.3022, 6.3022], [1.57555, 7.87775, 7.87775], [0.0, 6.3022, 9.4533], [1.57555, 7.87775, 11.02885], [0.0, 9.4533, 0.0], [1.57555, 11.02885, 1.57555], [0.0, 9.4533, 3.1511], [1.57555, 11.02885, 4.72665], [0.0, 9.4533, 6.3022], [1.57555, 11.02885, 7.87775], [0.0, 9.4533, 9.4533], [1.57555, 11.02885, 11.02885], [3.1511, 0.0, 0.0], [4.72665, 1.57555, 1.57555], [3.1511, 0.0, 3.1511], [4.72665, 1.57555, 4.72665], [3.1511, 0.0, 6.3022], [4.72665, 1.57555, 7.87775], [3.1511, 0.0, 9.4533], [4.72665, 1.57555, 11.02885], [3.1511, 3.1511, 0.0], [4.72665, 4.72665, 1.57555], [3.1511, 3.1511, 3.1511], [4.72665, 4.72665, 4.72665], [3.1511, 3.1511, 6.3022], [4.72665, 4.72665, 7.87775], [3.1511, 3.1511, 9.4533], [4.72665, 4.72665, 11.02885], [3.1511, 6.3022, 0.0], [4.72665, 7.87775, 1.57555], [3.1511, 6.3022, 3.1511], [4.72665, 7.87775, 4.72665], [3.1511, 6.3022, 6.3022], [4.72665, 7.87775, 7.87775], [3.1511, 6.3022, 9.4533], [4.72665, 7.87775, 11.02885], [3.1511, 9.4533, 0.0], [4.72665, 11.02885, 1.57555], [3.1511, 9.4533, 3.1511], [4.72665, 11.02885, 4.72665], [3.1511, 9.4533, 6.3022], [4.72665, 11.02885, 7.87775], [3.1511, 9.4533, 9.4533], [4.72665, 11.02885, 11.02885], [6.3022, 0.0, 0.0], [7.87775, 1.57555, 1.57555], [6.3022, 0.0, 3.1511], [7.87775, 1.57555, 4.72665], [6.3022, 0.0, 6.3022], [7.87775, 1.57555, 7.87775], [6.3022, 0.0, 9.4533], [7.87775, 1.57555, 11.02885], [6.3022, 3.1511, 0.0], [7.87775, 4.72665, 1.57555], [6.3022, 3.1511, 3.1511], [7.87775, 4.72665, 4.72665], [6.3022, 3.1511, 6.3022], [7.87775, 4.72665, 7.87775], [6.3022, 3.1511, 9.4533], [7.87775, 4.72665, 11.02885], [6.3022, 6.3022, 0.0], [7.87775, 7.87775, 1.57555], [6.3022, 6.3022, 3.1511], [7.87775, 7.87775, 4.72665], [6.3022, 6.3022, 6.3022], [7.87775, 7.87775, 7.87775], [6.3022, 6.3022, 9.4533], [7.87775, 7.87775, 11.02885], [6.3022, 9.4533, 0.0], [7.87775, 11.02885, 1.57555], [6.3022, 9.4533, 3.1511], [7.87775, 11.02885, 4.72665], [6.3022, 9.4533, 6.3022], [7.87775, 11.02885, 7.87775], [6.3022, 9.4533, 9.4533], [7.87775, 11.02885, 11.02885], [9.4533, 0.0, 0.0], [11.02885, 1.57555, 1.57555], [9.4533, 0.0, 3.1511], [11.02885, 1.57555, 4.72665], [9.4533, 0.0, 6.3022], [11.02885, 1.57555, 7.87775], [9.4533, 0.0, 9.4533], [11.02885, 1.57555, 11.02885], [9.4533, 3.1511, 0.0], [11.02885, 4.72665, 1.57555], [9.4533, 3.1511, 3.1511], [11.02885, 4.72665, 4.72665], [9.4533, 3.1511, 6.3022], [11.02885, 4.72665, 7.87775], [9.4533, 3.1511, 9.4533], [11.02885, 4.72665, 11.02885], [9.4533, 6.3022, 0.0], [11.02885, 7.87775, 1.57555], [9.4533, 6.3022, 3.1511], [11.02885, 7.87775, 4.72665], [9.4533, 6.3022, 6.3022], [11.02885, 7.87775, 7.87775], [9.4533, 6.3022, 9.4533], [11.02885, 7.87775, 11.02885], [9.4533, 9.4533, 0.0], [11.02885, 11.02885, 1.57555], [9.4533, 9.4533, 3.1511], [11.02885, 11.02885, 4.72665], [9.4533, 9.4533, 6.3022], [11.02885, 11.02885, 7.87775], [9.4533, 9.4533, 9.4533], [11.02885, 11.02885, 11.02885]]}}, {"cell": "grain with one Tl", "site": "in place of one Mo, 14 neighbours at 2.82–3.14 Å and the next at 4.48", "energy_from_the_grain_eV": 0.0, "k_mesh": [6, 6, 6], "energy_eV": -642340.8850606008, "stress_GPa": [[-0.6604, -0.0, -0.0], [-0.0, -0.6604, -0.0], [-0.0, -0.0, -0.6604]], "total_site_moment_bohr_magnetons": 0.0, "start_made_by": "relaxation in the learned potential PET-OMat", "start_angstrom": {"symbols": ["Tl", "Mo", "Mo", "Mo", "Mo", "Mo", "Mo", "Mo", "Mo", "Mo", "Mo", "Mo", "Mo", "Mo", "Mo", "Mo", "Mo", "Mo", "Mo", "Mo", "Mo", "Mo", "Mo", "Mo", "Mo", "Mo", "Mo", "Mo", "Mo", "Mo", "Mo", "Mo", "Mo", "Mo", "Mo", "Mo", "Mo", "Mo", "Mo", "Mo", "Mo", "Mo", "Mo", "Mo", "Mo", "Mo", "Mo", "Mo", "Mo", "Mo", "Mo", "Mo", "Mo", "Mo", "Mo", "Mo", "Mo", "Mo", "Mo", "Mo", "Mo", "Mo", "Mo", "Mo", "Mo", "Mo", "Mo", "Mo", "Mo", "Mo", "Mo", "Mo", "Mo", "Mo", "Mo", "Mo", "Mo", "Mo", "Mo", "Mo", "Mo", "Mo", "Mo", "Mo", "Mo", "Mo", "Mo", "Mo", "Mo", "Mo", "Mo", "Mo", "Mo", "Mo", "Mo", "Mo", "Mo", "Mo", "Mo", "Mo", "Mo", "Mo", "Mo", "Mo", "Mo", "Mo", "Mo", "Mo", "Mo", "Mo", "Mo", "Mo", "Mo", "Mo", "Mo", "Mo", "Mo", "Mo", "Mo", "Mo", "Mo", "Mo", "Mo", "Mo", "Mo", "Mo", "Mo", "Mo"], "cell": [[12.6044, 0.0, 0.0], [0.0, 12.6044, 0.0], [0.0, 0.0, 12.6044]], "positions": [[0.000457, 0.001355, 0.004553], [1.627612, 1.62851, 1.631707], [0.000457, 0.001355, 3.152462], [1.576648, 1.577546, 4.740735], [0.000457, 0.001355, 6.306753], [1.576648, 1.577546, 7.87277], [0.000457, 0.001355, 9.461044], [1.627612, 1.62851, 10.981798], [0.000457, 3.149265, 0.004553], [1.576648, 4.737538, 1.580743], [0.000457, 3.160676, 3.163873], [1.576102, 4.728964, 4.732162], [0.000457, 3.151186, 6.306753], [1.576102, 4.728964, 7.881344], [0.000457, 3.160676, 9.449632], [1.576648, 4.737538, 11.032762], [0.000457, 6.303555, 0.004553], [1.576648, 7.869573, 1.580743], [0.000457, 6.303555, 3.154383], [1.576102, 7.878146, 4.732162], [0.000457, 6.303555, 6.306753], [1.576102, 7.878146, 7.881344], [0.000457, 6.303555, 9.459123], [1.576648, 7.869573, 11.032762], [0.000457, 9.457846, 0.004553], [1.627612, 10.978601, 1.631707], [0.000457, 9.446435, 3.163873], [1.576648, 11.029565, 4.740735], [0.000457, 9.455925, 6.306753], [1.576648, 11.029565, 7.87277], [0.000457, 9.446435, 9.449632], [1.627612, 10.978601, 10.981798], [3.148366, 0.001355, 0.004553], [4.73664, 1.577546, 1.580743], [3.159778, 0.001355, 3.163873], [4.728066, 1.577, 4.732162], [3.150287, 0.001355, 6.306753], [4.728066, 1.577, 7.881344], [3.159778, 0.001355, 9.449632], [4.73664, 1.577546, 11.032762], [3.159778, 3.160676, 0.004553], [4.728066, 4.728964, 1.580198], [3.158859, 3.159757, 3.162954], [4.729459, 4.730357, 4.733555], [3.151673, 3.152571, 6.306753], [4.729459, 4.730357, 7.879951], [3.158859, 3.159757, 9.450551], [4.728066, 4.728964, 11.033308], [3.150287, 6.303555, 0.004553], [4.728066, 7.878146, 1.580198], [3.151673, 6.303555, 3.155769], [4.729459, 7.876754, 4.733555], [3.15379, 6.303555, 6.306753], [4.729459, 7.876754, 7.879951], [3.151673, 6.303555, 9.457737], [4.728066, 7.878146, 11.033308], [3.159778, 9.446435, 0.004553], [4.73664, 11.029565, 1.580743], [3.158859, 9.447354, 3.162954], [4.728066, 11.030111, 4.732162], [3.151673, 9.454539, 6.306753], [4.728066, 11.030111, 7.881344], [3.158859, 9.447354, 9.450551], [4.73664, 11.029565, 11.032762], [6.302657, 0.001355, 0.004553], [7.868675, 1.577546, 1.580743], [6.302657, 0.001355, 3.154383], [7.877248, 1.577, 4.732162], [6.302657, 0.001355, 6.306753], [7.877248, 1.577, 7.881344], [6.302657, 0.001355, 9.459123], [7.868675, 1.577546, 11.032762], [6.302657, 3.151186, 0.004553], [7.877248, 4.728964, 1.580198], [6.302657, 3.152571, 3.155769], [7.875855, 4.730357, 4.733555], [6.302657, 3.154688, 6.306753], [7.875855, 4.730357, 7.879951], [6.302657, 3.152571, 9.457737], [7.877248, 4.728964, 11.033308], [6.302657, 6.303555, 0.004553], [7.877248, 7.878146, 1.580198], [6.302657, 6.303555, 3.157885], [7.875855, 7.876754, 4.733555], [6.302657, 6.303555, 6.306753], [7.875855, 7.876754, 7.879951], [6.302657, 6.303555, 9.45562], [7.877248, 7.878146, 11.033308], [6.302657, 9.455925, 0.004553], [7.868675, 11.029565, 1.580743], [6.302657, 9.454539, 3.155769], [7.877248, 11.030111, 4.732162], [6.302657, 9.452423, 6.306753], [7.877248, 11.030111, 7.881344], [6.302657, 9.454539, 9.457737], [7.868675, 11.029565, 11.032762], [9.456948, 0.001355, 0.004553], [10.977703, 1.62851, 1.631707], [9.445537, 0.001355, 3.163873], [11.028667, 1.577546, 4.740735], [9.455027, 0.001355, 6.306753], [11.028667, 1.577546, 7.87277], [9.445537, 0.001355, 9.449632], [10.977703, 1.62851, 10.981798], [9.445537, 3.160676, 0.004553], [11.028667, 4.737538, 1.580743], [9.446456, 3.159757, 3.162954], [11.029213, 4.728964, 4.732162], [9.453641, 3.152571, 6.306753], [11.029213, 4.728964, 7.881344], [9.446456, 3.159757, 9.450551], [11.028667, 4.737538, 11.032762], [9.455027, 6.303555, 0.004553], [11.028667, 7.869573, 1.580743], [9.453641, 6.303555, 3.155769], [11.029213, 7.878146, 4.732162], [9.451525, 6.303555, 6.306753], [11.029213, 7.878146, 7.881344], [9.453641, 6.303555, 9.457737], [11.028667, 7.869573, 11.032762], [9.445537, 9.446435, 0.004553], [10.977703, 10.978601, 1.631707], [9.446456, 9.447354, 3.162954], [11.028667, 11.029565, 4.740735], [9.453641, 9.454539, 6.306753], [11.028667, 11.029565, 7.87277], [9.446456, 9.447354, 9.450551], [10.977703, 10.978601, 10.981798]]}, "relaxed_by_dft_angstrom": {"symbols": ["Tl", "Mo", "Mo", "Mo", "Mo", "Mo", "Mo", "Mo", "Mo", "Mo", "Mo", "Mo", "Mo", "Mo", "Mo", "Mo", "Mo", "Mo", "Mo", "Mo", "Mo", "Mo", "Mo", "Mo", "Mo", "Mo", "Mo", "Mo", "Mo", "Mo", "Mo", "Mo", "Mo", "Mo", "Mo", "Mo", "Mo", "Mo", "Mo", "Mo", "Mo", "Mo", "Mo", "Mo", "Mo", "Mo", "Mo", "Mo", "Mo", "Mo", "Mo", "Mo", "Mo", "Mo", "Mo", "Mo", "Mo", "Mo", "Mo", "Mo", "Mo", "Mo", "Mo", "Mo", "Mo", "Mo", "Mo", "Mo", "Mo", "Mo", "Mo", "Mo", "Mo", "Mo", "Mo", "Mo", "Mo", "Mo", "Mo", "Mo", "Mo", "Mo", "Mo", "Mo", "Mo", "Mo", "Mo", "Mo", "Mo", "Mo", "Mo", "Mo", "Mo", "Mo", "Mo", "Mo", "Mo", "Mo", "Mo", "Mo", "Mo", "Mo", "Mo", "Mo", "Mo", "Mo", "Mo", "Mo", "Mo", "Mo", "Mo", "Mo", "Mo", "Mo", "Mo", "Mo", "Mo", "Mo", "Mo", "Mo", "Mo", "Mo", "Mo", "Mo", "Mo", "Mo", "Mo", "Mo"], "cell": [[12.6044, 0.0, 0.0], [0.0, 12.6044, 0.0], [0.0, 0.0, 12.6044]], "positions": [[0.000457, 0.001355, 0.004553], [1.628818, 1.629716, 1.632913], [0.000457, 0.001355, 3.141545], [1.575739, 1.576637, 4.740925], [0.000457, 0.001355, 6.306753], [1.575739, 1.576637, 7.87258], [0.000457, 0.001355, 9.47196], [1.628818, 1.629716, 10.980592], [0.000457, 3.138348, 0.004553], [1.575739, 4.737728, 1.579834], [0.000457, 3.165865, 3.169063], [1.576371, 4.727369, 4.730566], [0.000457, 3.152075, 6.306753], [1.576371, 4.727369, 7.882939], [0.000457, 3.165865, 9.444443], [1.575739, 4.737728, 11.033671], [0.000457, 6.303555, 0.004553], [1.575739, 7.869383, 1.579834], [0.000457, 6.303555, 3.155272], [1.576371, 7.879742, 4.730566], [0.000457, 6.303555, 6.306753], [1.576371, 7.879742, 7.882939], [0.000457, 6.303555, 9.458234], [1.575739, 7.869383, 11.033671], [0.000457, 9.468763, 0.004553], [1.628818, 10.977395, 1.632913], [0.000457, 9.441245, 3.169063], [1.575739, 11.030474, 4.740925], [0.000457, 9.455036, 6.306753], [1.575739, 11.030474, 7.87258], [0.000457, 9.441245, 9.444443], [1.628818, 10.977395, 10.980592], [3.13745, 0.001355, 0.004553], [4.73683, 1.576637, 1.579834], [3.164967, 0.001355, 3.169063], [4.726471, 1.577269, 4.730566], [3.151176, 0.001355, 6.306753], [4.726471, 1.577269, 7.882939], [3.164967, 0.001355, 9.444443], [4.73683, 1.576637, 11.033671], [3.164967, 3.165865, 0.004553], [4.726471, 4.727369, 1.580467], [3.156894, 3.157792, 3.160989], [4.729437, 4.730335, 4.733533], [3.151275, 3.152173, 6.306753], [4.729437, 4.730335, 7.879973], [3.156894, 3.157792, 9.452516], [4.726471, 4.727369, 11.033039], [3.151176, 6.303555, 0.004553], [4.726471, 7.879742, 1.580467], [3.151275, 6.303555, 3.15537], [4.729437, 7.876775, 4.733533], [3.158523, 6.303555, 6.306753], [4.729437, 7.876775, 7.879973], [3.151275, 6.303555, 9.458135], [4.726471, 7.879742, 11.033039], [3.164967, 9.441245, 0.004553], [4.73683, 11.030474, 1.579834], [3.156894, 9.449319, 3.160989], [4.726471, 11.029841, 4.730566], [3.151275, 9.454938, 6.306753], [4.726471, 11.029841, 7.882939], [3.156894, 9.449319, 9.452516], [4.73683, 11.030474, 11.033671], [6.302657, 0.001355, 0.004553], [7.868485, 1.576637, 1.579834], [6.302657, 0.001355, 3.155272], [7.878844, 1.577269, 4.730566], [6.302657, 0.001355, 6.306753], [7.878844, 1.577269, 7.882939], [6.302657, 0.001355, 9.458234], [7.868485, 1.576637, 11.033671], [6.302657, 3.152075, 0.004553], [7.878844, 4.727369, 1.580467], [6.302657, 3.152173, 3.15537], [7.875877, 4.730335, 4.733533], [6.302657, 3.159421, 6.306753], [7.875877, 4.730335, 7.879973], [6.302657, 3.152173, 9.458135], [7.878844, 4.727369, 11.033039], [6.302657, 6.303555, 0.004553], [7.878844, 7.879742, 1.580467], [6.302657, 6.303555, 3.162619], [7.875877, 7.876775, 4.733533], [6.302657, 6.303555, 6.306753], [7.875877, 7.876775, 7.879973], [6.302657, 6.303555, 9.450887], [7.878844, 7.879742, 11.033039], [6.302657, 9.455036, 0.004553], [7.868485, 11.030474, 1.579834], [6.302657, 9.454938, 3.15537], [7.878844, 11.029841, 4.730566], [6.302657, 9.447689, 6.306753], [7.878844, 11.029841, 7.882939], [6.302657, 9.454938, 9.458135], [7.868485, 11.030474, 11.033671], [9.467865, 0.001355, 0.004553], [10.976497, 1.629716, 1.632913], [9.440347, 0.001355, 3.169063], [11.029576, 1.576637, 4.740925], [9.454138, 0.001355, 6.306753], [11.029576, 1.576637, 7.87258], [9.440347, 0.001355, 9.444443], [10.976497, 1.629716, 10.980592], [9.440347, 3.165865, 0.004553], [11.029576, 4.737728, 1.579834], [9.448421, 3.157792, 3.160989], [11.028943, 4.727369, 4.730566], [9.45404, 3.152173, 6.306753], [11.028943, 4.727369, 7.882939], [9.448421, 3.157792, 9.452516], [11.029576, 4.737728, 11.033671], [9.454138, 6.303555, 0.004553], [11.029576, 7.869383, 1.579834], [9.45404, 6.303555, 3.15537], [11.028943, 7.879742, 4.730566], [9.446791, 6.303555, 6.306753], [11.028943, 7.879742, 7.882939], [9.45404, 6.303555, 9.458135], [11.029576, 7.869383, 11.033671], [9.440347, 9.441245, 0.004553], [10.976497, 10.977395, 1.632913], [9.448421, 9.449319, 3.160989], [11.029576, 11.030474, 4.740925], [9.45404, 9.454938, 6.306753], [11.029576, 11.030474, 7.87258], [9.448421, 9.449319, 9.452516], [10.976497, 10.977395, 10.980592]]}}, {"cell": "clean Σ3(111) tilt boundary", "k_mesh": [5, 5, 2], "energy_eV": -476871.49597638065, "stress_GPa": [[2.1327, -0.0106, -0.0031], [-0.0106, 2.119, -0.0477], [-0.0031, -0.0477, 0.9486]], "total_site_moment_bohr_magnetons": 0.0, "start_made_by": "relaxation in the learned potential PET-OMat", "start_angstrom": {"symbols": ["Mo", "Mo", "Mo", "Mo", "Mo", "Mo", "Mo", "Mo", "Mo", "Mo", "Mo", "Mo", "Mo", "Mo", "Mo", "Mo", "Mo", "Mo", "Mo", "Mo", "Mo", "Mo", "Mo", "Mo", "Mo", "Mo", "Mo", "Mo", "Mo", "Mo", "Mo", "Mo", "Mo", "Mo", "Mo", "Mo", "Mo", "Mo", "Mo", "Mo", "Mo", "Mo", "Mo", "Mo", "Mo", "Mo", "Mo", "Mo", "Mo", "Mo", "Mo", "Mo", "Mo", "Mo", "Mo", "Mo", "Mo", "Mo", "Mo", "Mo", "Mo", "Mo", "Mo", "Mo", "Mo", "Mo", "Mo", "Mo", "Mo", "Mo", "Mo", "Mo", "Mo", "Mo", "Mo", "Mo", "Mo", "Mo", "Mo", "Mo", "Mo", "Mo", "Mo", "Mo", "Mo", "Mo", "Mo", "Mo", "Mo", "Mo", "Mo", "Mo", "Mo", "Mo", "Mo", "Mo"], "cell": [[8.912657, 0.0, 0.0], [4.456328, 7.718587, 0.0], [-1.931076, 0.771859, 22.430559]], "positions": [[-0.902626, 1.562331, 17.290466], [1.399694, 2.72393, 18.512611], [3.628939, 4.012371, 19.229863], [-0.82497, 1.433999, 20.139424], [1.400977, 2.724007, 21.103054], [3.631038, 4.007791, 21.969558], [1.105023, 0.664023, 0.485486], [3.335085, 1.947806, 1.35199], [5.561031, 3.237814, 2.315621], [1.107122, 0.659443, 3.225182], [3.336367, 1.947883, 3.942433], [5.638687, 3.109482, 5.164578], [1.254547, 2.976905, 16.066221], [5.712955, 8.122096, 15.34456], [3.481143, 1.694458, 14.435229], [1.254851, 2.977047, 13.47698], [5.709964, 8.125701, 12.613772], [3.482292, 1.692371, 11.679407], [1.25377, 2.979443, 10.775637], [1.254262, 0.405406, 9.841272], [3.48121, 1.694767, 8.978065], [1.254918, 2.977355, 8.019815], [1.25127, 0.409011, 7.110484], [3.481514, 1.694908, 6.388823], [1.325538, 5.421625, 17.290466], [3.627858, 6.583223, 18.512611], [5.857103, 7.871664, 19.229863], [1.403195, 5.293293, 20.139424], [3.629141, 6.5833, 21.103054], [5.859202, 7.867084, 21.969558], [3.333187, 4.523316, 0.485486], [5.563249, 5.8071, 1.35199], [7.789195, 7.097108, 2.315621], [3.335286, 4.518736, 3.225182], [5.564531, 5.807177, 3.942433], [7.866851, 6.968776, 5.164578], [3.482712, 6.836199, 16.066221], [3.484791, 4.262803, 15.34456], [5.709307, 5.553752, 14.435229], [3.483015, 6.83634, 13.47698], [3.4818, 4.266408, 12.613772], [5.710456, 5.551664, 11.679407], [3.481934, 6.838736, 10.775637], [3.482426, 4.264699, 9.841272], [5.709375, 5.55406, 8.978065], [3.483082, 6.836649, 8.019815], [3.479435, 4.268304, 7.110484], [5.709678, 5.554202, 6.388823], [3.553702, 1.562331, 17.290466], [5.856023, 2.72393, 18.512611], [8.085267, 4.012371, 19.229863], [3.631359, 1.433999, 20.139424], [5.857305, 2.724007, 21.103054], [8.087367, 4.007791, 21.969558], [5.561351, 0.664023, 0.485486], [7.791413, 1.947806, 1.35199], [10.017359, 3.237814, 2.315621], [5.56345, 0.659443, 3.225182], [7.792695, 1.947883, 3.942433], [10.095016, 3.109482, 5.164578], [5.710876, 2.976905, 16.066221], [10.169283, 8.122096, 15.34456], [7.937472, 1.694458, 14.435229], [5.711179, 2.977047, 13.47698], [10.166292, 8.125701, 12.613772], [7.93862, 1.692371, 11.679407], [5.710098, 2.979443, 10.775637], [5.71059, 0.405406, 9.841272], [7.937539, 1.694767, 8.978065], [5.711246, 2.977355, 8.019815], [5.707599, 0.409011, 7.110484], [7.937842, 1.694908, 6.388823], [5.781867, 5.421625, 17.290466], [8.084187, 6.583223, 18.512611], [10.313432, 7.871664, 19.229863], [5.859523, 5.293293, 20.139424], [8.085469, 6.5833, 21.103054], [10.315531, 7.867084, 21.969558], [7.789516, 4.523316, 0.485486], [10.019577, 5.8071, 1.35199], [12.245523, 7.097108, 2.315621], [7.791615, 4.518736, 3.225182], [10.020859, 5.807177, 3.942433], [12.32318, 6.968776, 5.164578], [7.93904, 6.836199, 16.066221], [7.941119, 4.262803, 15.34456], [10.165636, 5.553752, 14.435229], [7.939343, 6.83634, 13.47698], [7.938128, 4.266408, 12.613772], [10.166784, 5.551664, 11.679407], [7.938262, 6.838736, 10.775637], [7.938754, 4.264699, 9.841272], [10.165703, 5.55406, 8.978065], [7.93941, 6.836649, 8.019815], [7.935763, 4.268304, 7.110484], [10.166006, 5.554202, 6.388823]]}, "relaxed_by_dft_angstrom": {"symbols": ["Mo", "Mo", "Mo", "Mo", "Mo", "Mo", "Mo", "Mo", "Mo", "Mo", "Mo", "Mo", "Mo", "Mo", "Mo", "Mo", "Mo", "Mo", "Mo", "Mo", "Mo", "Mo", "Mo", "Mo", "Mo", "Mo", "Mo", "Mo", "Mo", "Mo", "Mo", "Mo", "Mo", "Mo", "Mo", "Mo", "Mo", "Mo", "Mo", "Mo", "Mo", "Mo", "Mo", "Mo", "Mo", "Mo", "Mo", "Mo", "Mo", "Mo", "Mo", "Mo", "Mo", "Mo", "Mo", "Mo", "Mo", "Mo", "Mo", "Mo", "Mo", "Mo", "Mo", "Mo", "Mo", "Mo", "Mo", "Mo", "Mo", "Mo", "Mo", "Mo", "Mo", "Mo", "Mo", "Mo", "Mo", "Mo", "Mo", "Mo", "Mo", "Mo", "Mo", "Mo", "Mo", "Mo", "Mo", "Mo", "Mo", "Mo", "Mo", "Mo", "Mo", "Mo", "Mo", "Mo"], "cell": [[8.912657, 0.0, 0.0], [4.456328, 7.718587, 0.0], [-1.931076, 0.771859, 22.430559]], "positions": [[-0.900266, 1.562659, 17.299248], [1.403379, 2.722577, 18.505559], [3.626514, 4.017454, 19.21225], [-0.82319, 1.432791, 20.157596], [1.39836, 2.728034, 21.085466], [3.630454, 4.008203, 21.99138], [1.105607, 0.66361, 0.463664], [3.337702, 1.943779, 1.369579], [5.559251, 3.239023, 2.297448], [1.109548, 0.654359, 3.242795], [3.332682, 1.949237, 3.949485], [5.636327, 3.109155, 5.155797], [1.253321, 2.978602, 16.075356], [5.714002, 8.118224, 15.353528], [3.479322, 1.69687, 14.428457], [1.25583, 2.973703, 13.498294], [5.709014, 8.126909, 12.601157], [3.481327, 1.693572, 11.690782], [1.254734, 2.978241, 10.764262], [1.255211, 0.404198, 9.853887], [3.480231, 1.69811, 8.95675], [1.256739, 2.974943, 8.026587], [1.250223, 0.412883, 7.101516], [3.48274, 1.693211, 6.379689], [1.327898, 5.421952, 17.299248], [3.631543, 6.58187, 18.505559], [5.854678, 7.876748, 19.21225], [1.404974, 5.292084, 20.157596], [3.626524, 6.587328, 21.085466], [5.858618, 7.867497, 21.99138], [3.333771, 4.522904, 0.463664], [5.565866, 5.803073, 1.369579], [7.787415, 7.098316, 2.297448], [3.337712, 4.513653, 3.242795], [5.560846, 5.80853, 3.949485], [7.864491, 6.968448, 5.155797], [3.481485, 6.837896, 16.075356], [3.485838, 4.258931, 15.353528], [5.707486, 5.556164, 14.428457], [3.483994, 6.832996, 13.498294], [3.48085, 4.267615, 12.601157], [5.709491, 5.552866, 11.690782], [3.482898, 6.837535, 10.764262], [3.483375, 4.263492, 9.853887], [5.708395, 5.557404, 8.95675], [3.484903, 6.834237, 8.026587], [3.478387, 4.272176, 7.101516], [5.710904, 5.552505, 6.379689], [3.556062, 1.562659, 17.299248], [5.859707, 2.722577, 18.505559], [8.082842, 4.017454, 19.21225], [3.633139, 1.432791, 20.157596], [5.854688, 2.728034, 21.085466], [8.086783, 4.008203, 21.99138], [5.561936, 0.66361, 0.463664], [7.79403, 1.943779, 1.369579], [10.01558, 3.239023, 2.297448], [5.565876, 0.654359, 3.242795], [7.789011, 1.949237, 3.949485], [10.092656, 3.109155, 5.155797], [5.70965, 2.978602, 16.075356], [10.17033, 8.118224, 15.353528], [7.935651, 1.69687, 14.428457], [5.712159, 2.973703, 13.498294], [10.165342, 8.126909, 12.601157], [7.937656, 1.693572, 11.690782], [5.711063, 2.978241, 10.764262], [5.71154, 0.404198, 9.853887], [7.936559, 1.69811, 8.95675], [5.713068, 2.974943, 8.026587], [5.706552, 0.412883, 7.101516], [7.939069, 1.693211, 6.379689], [5.784226, 5.421952, 17.299248], [8.087871, 6.58187, 18.505559], [10.311006, 7.876748, 19.21225], [5.861303, 5.292084, 20.157596], [8.082852, 6.587328, 21.085466], [10.314947, 7.867497, 21.99138], [7.7901, 4.522904, 0.463664], [10.022194, 5.803073, 1.369579], [12.243744, 7.098316, 2.297448], [7.79404, 4.513653, 3.242795], [10.017175, 5.80853, 3.949485], [12.32082, 6.968448, 5.155797], [7.937814, 6.837896, 16.075356], [7.942166, 4.258931, 15.353528], [10.163815, 5.556164, 14.428457], [7.940323, 6.832996, 13.498294], [7.937178, 4.267615, 12.601157], [10.16582, 5.552866, 11.690782], [7.939227, 6.837535, 10.764262], [7.939704, 4.263492, 9.853887], [10.164723, 5.557404, 8.95675], [7.941232, 6.834237, 8.026587], [7.934716, 4.272176, 7.101516], [10.167233, 5.552505, 6.379689]]}}, {"cell": "Σ3(111) tilt boundary with one Tl", "site": "in place of one Mo, 0.0 Å from site 3, 14 neighbours at 2.88–3.32 Å and the next at 4.45", "energy_from_the_grain_eV": -1.609, "k_mesh": [5, 5, 2], "energy_eV": -483361.83636643185, "stress_GPa": [[1.2099, 0.0037, 0.1353], [0.0037, 1.1943, -0.2732], [0.1353, -0.2732, -0.0925]], "total_site_moment_bohr_magnetons": 0.0, "start_made_by": "relaxation in the learned potential PET-OMat", "start_angstrom": {"symbols": ["Mo", "Mo", "Mo", "Mo", "Mo", "Mo", "Mo", "Mo", "Mo", "Mo", "Mo", "Mo", "Mo", "Mo", "Mo", "Mo", "Mo", "Mo", "Mo", "Mo", "Mo", "Mo", "Mo", "Mo", "Mo", "Mo", "Mo", "Mo", "Mo", "Mo", "Mo", "Mo", "Mo", "Mo", "Mo", "Mo", "Mo", "Mo", "Mo", "Mo", "Mo", "Mo", "Mo", "Mo", "Mo", "Mo", "Mo", "Mo", "Tl", "Mo", "Mo", "Mo", "Mo", "Mo", "Mo", "Mo", "Mo", "Mo", "Mo", "Mo", "Mo", "Mo", "Mo", "Mo", "Mo", "Mo", "Mo", "Mo", "Mo", "Mo", "Mo", "Mo", "Mo", "Mo", "Mo", "Mo", "Mo", "Mo", "Mo", "Mo", "Mo", "Mo", "Mo", "Mo", "Mo", "Mo", "Mo", "Mo", "Mo", "Mo", "Mo", "Mo", "Mo", "Mo", "Mo", "Mo"], "cell": [[8.912657, 0.0, 0.0], [4.456328, 7.718587, 0.0], [-1.931076, 0.771859, 22.430559]], "positions": [[-0.896052, 1.542966, 17.312877], [1.32441, 2.774702, 18.57039], [3.62957, 4.036937, 19.209845], [-0.819233, 1.429885, 20.20024], [1.392002, 2.751291, 21.109956], [3.636195, 4.023229, 22.007634], [1.109878, 0.674933, 0.481578], [3.34174, 1.960157, 1.38632], [5.563776, 3.252429, 2.311389], [1.113677, 0.669305, 3.257497], [3.335893, 1.966416, 3.959767], [5.637875, 3.114495, 5.162364], [1.219775, 3.003835, 16.082513], [5.703569, 8.109877, 15.350751], [3.478223, 1.689103, 14.377941], [1.247778, 2.969889, 13.492005], [5.707741, 8.12195, 12.592029], [3.479959, 1.685271, 11.684401], [1.252277, 2.970905, 10.760653], [1.255238, 0.398781, 9.850806], [3.477821, 1.692352, 8.951692], [1.25405, 2.968884, 8.025437], [1.247842, 0.407799, 7.100685], [3.480826, 1.688201, 6.384672], [1.349915, 5.436379, 17.304578], [3.631727, 6.60451, 18.510586], [5.854446, 7.887939, 19.222273], [1.425769, 5.31635, 20.193429], [3.633187, 6.599604, 21.091316], [5.865432, 7.883026, 22.010097], [3.342007, 4.541636, 0.48107], [5.570202, 5.818951, 1.382902], [7.794321, 7.115611, 2.311472], [3.342449, 4.529889, 3.256543], [5.565417, 5.824876, 3.958598], [7.865245, 6.971532, 5.16228], [3.482836, 6.82583, 16.081383], [3.482164, 4.265492, 15.34089], [5.686612, 5.558203, 14.393081], [3.478742, 6.829834, 13.501543], [3.477513, 4.257605, 12.588712], [5.702959, 5.547966, 11.68268], [3.480601, 6.830813, 10.760518], [3.481358, 4.253861, 9.850575], [5.70554, 5.551319, 8.95431], [3.482784, 6.827857, 8.02714], [3.476213, 4.267337, 7.100374], [5.708265, 5.548054, 6.383664], [3.568438, 1.571312, 17.301061], [5.932103, 2.753414, 18.533316], [8.07394, 4.053859, 19.227511], [3.638229, 1.451203, 20.217395], [5.865687, 2.750195, 21.106213], [8.089255, 4.027181, 22.010594], [5.565351, 0.680724, 0.480979], [7.797877, 1.960428, 1.384068], [10.019523, 3.255508, 2.311807], [5.570466, 0.669377, 3.264895], [7.794394, 1.966528, 3.96014], [10.093727, 3.113753, 5.161749], [5.756834, 3.027653, 16.052301], [10.17005, 8.108672, 15.367565], [7.933708, 1.672308, 14.414503], [5.719003, 2.970299, 13.487263], [10.162726, 8.120687, 12.596629], [7.936, 1.681296, 11.685197], [5.709711, 2.970588, 10.759695], [5.70777, 0.398651, 9.850893], [7.934743, 1.691055, 8.956012], [5.7114, 2.968976, 8.0259], [5.704889, 0.407594, 7.10099], [7.936533, 1.687712, 6.384184], [5.764256, 5.440241, 17.293434], [8.108086, 6.553249, 18.508628], [10.325963, 7.885955, 19.235407], [5.850862, 5.316847, 20.181952], [8.086624, 6.597601, 21.101635], [10.316889, 7.884157, 22.014291], [7.790458, 4.541804, 0.479614], [10.025866, 5.819215, 1.383058], [12.245353, 7.115917, 2.312119], [7.797887, 4.529668, 3.254898], [10.021173, 5.823629, 3.960186], [12.322603, 6.972142, 5.162789], [7.918343, 6.740278, 16.022311], [7.952996, 4.233074, 15.347825], [10.176726, 5.558105, 14.404644], [7.938925, 6.813807, 13.483038], [7.937055, 4.257237, 12.591964], [10.168261, 5.547762, 11.683729], [7.937578, 6.829951, 10.757435], [7.937968, 4.256178, 9.850038], [10.163674, 5.551037, 8.955248], [7.93899, 6.827458, 8.026086], [7.932682, 4.266732, 7.101733], [10.165118, 5.548105, 6.384521]]}, "relaxed_by_dft_angstrom": {"symbols": ["Mo", "Mo", "Mo", "Mo", "Mo", "Mo", "Mo", "Mo", "Mo", "Mo", "Mo", "Mo", "Mo", "Mo", "Mo", "Mo", "Mo", "Mo", "Mo", "Mo", "Mo", "Mo", "Mo", "Mo", "Mo", "Mo", "Mo", "Mo", "Mo", "Mo", "Mo", "Mo", "Mo", "Mo", "Mo", "Mo", "Mo", "Mo", "Mo", "Mo", "Mo", "Mo", "Mo", "Mo", "Mo", "Mo", "Mo", "Mo", "Tl", "Mo", "Mo", "Mo", "Mo", "Mo", "Mo", "Mo", "Mo", "Mo", "Mo", "Mo", "Mo", "Mo", "Mo", "Mo", "Mo", "Mo", "Mo", "Mo", "Mo", "Mo", "Mo", "Mo", "Mo", "Mo", "Mo", "Mo", "Mo", "Mo", "Mo", "Mo", "Mo", "Mo", "Mo", "Mo", "Mo", "Mo", "Mo", "Mo", "Mo", "Mo", "Mo", "Mo", "Mo", "Mo", "Mo", "Mo"], "cell": [[8.912657, 0.0, 0.0], [4.456328, 7.718587, 0.0], [-1.931076, 0.771859, 22.430559]], "positions": [[-0.898997, 1.540713, 17.301094], [1.299823, 2.816511, 18.572815], [3.60904, 4.062487, 19.24085], [-0.841777, 1.464957, 20.193216], [1.371079, 2.781683, 21.127634], [3.615506, 4.05159, 22.008775], [1.090201, 0.704389, 0.496046], [3.323461, 1.987426, 1.390731], [5.545458, 3.279338, 2.320308], [1.096899, 0.69164, 3.268754], [3.320566, 1.99145, 3.965389], [5.635967, 3.118167, 5.163347], [1.229985, 2.969771, 16.06445], [5.724529, 8.081969, 15.328937], [3.496786, 1.658469, 14.38524], [1.25906, 2.948081, 13.473555], [5.727874, 8.094234, 12.590505], [3.496468, 1.660381, 11.669787], [1.267742, 2.94725, 10.754446], [1.271188, 0.376106, 9.842778], [3.491669, 1.671459, 8.948356], [1.266971, 2.948218, 8.017223], [1.258013, 0.388497, 7.090945], [3.494325, 1.668733, 6.381764], [1.353951, 5.44208, 17.302126], [3.612384, 6.633183, 18.520817], [5.836987, 7.919689, 19.249096], [1.399664, 5.350889, 20.188876], [3.61618, 6.628458, 21.10006], [5.847287, 7.91707, 22.010459], [3.323301, 4.573547, 0.495354], [5.552949, 5.846516, 1.382265], [7.776613, 7.144496, 2.321762], [3.325601, 4.552993, 3.267094], [5.552888, 5.845855, 3.964051], [7.863357, 6.975429, 5.163005], [3.499084, 6.799728, 16.071268], [3.502256, 4.236305, 15.321227], [5.70929, 5.525094, 14.40117], [3.496064, 6.805279, 13.494017], [3.496116, 4.228646, 12.588707], [5.719243, 5.52234, 11.672852], [3.496316, 6.807153, 10.761483], [3.496498, 4.230289, 9.841957], [5.71924, 5.530563, 8.949889], [3.495957, 6.807652, 8.022448], [3.487616, 4.250781, 7.091597], [5.720675, 5.529401, 6.380585], [3.559773, 1.57158, 17.299402], [5.907088, 2.802758, 18.546971], [8.059645, 4.074071, 19.259421], [3.616137, 1.48229, 20.20723], [5.852287, 2.782574, 21.123797], [8.070616, 4.057051, 22.016816], [5.547105, 0.711069, 0.499851], [7.782026, 1.987244, 1.389201], [10.003143, 3.282774, 2.321123], [5.553616, 0.69281, 3.271144], [7.778502, 1.992878, 3.96451], [10.091989, 3.117995, 5.164109], [5.786507, 2.980992, 16.039854], [10.183798, 8.082579, 15.341176], [7.954128, 1.648807, 14.409413], [5.741806, 2.947453, 13.469734], [10.178051, 8.094034, 12.591484], [7.953276, 1.655437, 11.67319], [5.724633, 2.947123, 10.752593], [5.721955, 0.376212, 9.84376], [7.948466, 1.669875, 8.950085], [5.725422, 2.948456, 8.017961], [5.716386, 0.388231, 7.090907], [7.948911, 1.667104, 6.379719], [5.760513, 5.441648, 17.304412], [8.077382, 6.578486, 18.527495], [10.305572, 7.917296, 19.261688], [5.835404, 5.349318, 20.182815], [8.067891, 6.619304, 21.120534], [10.296177, 7.916952, 22.012648], [7.771123, 4.57257, 0.494536], [10.009287, 5.845661, 1.388787], [12.228973, 7.143492, 2.32429], [7.78265, 4.552491, 3.264986], [10.00492, 5.848846, 3.966607], [12.322554, 6.974735, 5.163623], [7.94751, 6.710206, 16.019668], [7.964817, 4.212522, 15.325434], [10.192102, 5.523681, 14.405756], [7.956537, 6.783072, 13.466995], [7.953178, 4.231729, 12.583785], [10.185979, 5.521861, 11.673199], [7.952789, 6.807029, 10.75185], [7.952878, 4.233597, 9.841951], [10.177691, 5.530357, 8.950948], [7.952633, 6.806521, 8.01947], [7.943535, 4.24841, 7.094491], [10.178517, 5.529051, 6.38237]]}}, {"cell": "Σ3(111) tilt boundary with one Tl", "site": "in place of one Mo, 0.4 Å from site 2, 10 neighbours at 2.74–3.21 Å and the next at 3.42", "energy_from_the_grain_eV": -0.939, "k_mesh": [5, 5, 2], "energy_eV": -483361.17124733113, "stress_GPa": [[1.0985, -0.0023, 0.1954], [-0.0023, 1.0618, -0.3567], [0.1954, -0.3567, 0.0973]], "total_site_moment_bohr_magnetons": 0.0, "start_made_by": "relaxation in the learned potential PET-OMat", "start_angstrom": {"symbols": ["Mo", "Mo", "Mo", "Mo", "Mo", "Mo", "Mo", "Mo", "Mo", "Mo", "Mo", "Mo", "Mo", "Mo", "Mo", "Mo", "Mo", "Mo", "Mo", "Mo", "Mo", "Mo", "Mo", "Mo", "Mo", "Mo", "Mo", "Mo", "Mo", "Mo", "Mo", "Mo", "Mo", "Mo", "Mo", "Mo", "Mo", "Mo", "Mo", "Mo", "Mo", "Mo", "Mo", "Mo", "Mo", "Mo", "Mo", "Mo", "Mo", "Mo", "Mo", "Mo", "Mo", "Mo", "Mo", "Mo", "Mo", "Mo", "Mo", "Mo", "Mo", "Mo", "Mo", "Mo", "Mo", "Mo", "Mo", "Mo", "Mo", "Mo", "Mo", "Mo", "Mo", "Mo", "Mo", "Mo", "Mo", "Mo", "Mo", "Mo", "Mo", "Tl", "Mo", "Mo", "Mo", "Mo", "Mo", "Mo", "Mo", "Mo", "Mo", "Mo", "Mo", "Mo", "Mo", "Mo"], "cell": [[8.912657, 0.0, 0.0], [4.456328, 7.718587, 0.0], [-1.931076, 0.771859, 22.430559]], "positions": [[-0.896152, 1.563771, 17.297995], [1.425571, 2.700883, 18.500258], [3.649927, 3.995329, 19.206789], [-0.802692, 1.40589, 20.148721], [1.423286, 2.701658, 21.0781], [3.651542, 3.97668, 21.988029], [1.133772, 0.633889, 0.439146], [3.36506, 1.914085, 1.364983], [5.566236, 3.194726, 2.283086], [1.140448, 0.619713, 3.210598], [3.363657, 1.915389, 3.962304], [5.597023, 3.078692, 5.173596], [1.237082, 3.002281, 16.078426], [5.698408, 8.141991, 15.360043], [3.461176, 1.723398, 14.433229], [1.238, 3.000606, 13.503789], [5.689607, 8.155165, 12.608009], [3.460963, 1.723902, 11.698061], [1.234685, 3.009168, 10.77373], [1.229236, 0.435323, 9.862472], [3.458218, 1.731747, 8.963727], [1.237588, 3.008229, 8.049879], [1.218281, 0.446682, 7.113777], [3.452909, 1.739514, 6.396115], [1.330549, 5.419813, 17.297999], [3.662372, 6.555346, 18.499839], [5.877541, 7.854259, 19.206798], [1.429007, 5.271513, 20.148868], [3.648704, 6.562162, 21.073535], [5.885007, 7.845423, 21.988178], [3.36115, 4.491358, 0.44012], [5.605039, 5.765617, 1.345465], [7.816346, 7.089538, 2.285756], [3.369127, 4.484579, 3.214499], [5.467662, 5.84886, 3.953021], [7.869661, 7.035541, 5.172107], [3.463379, 6.862779, 16.079378], [3.470186, 4.283593, 15.359899], [5.689393, 5.582916, 14.435017], [3.465601, 6.860496, 13.502913], [3.461901, 4.296854, 12.608037], [5.689033, 5.583319, 11.700099], [3.461208, 6.869855, 10.772733], [3.46126, 4.301781, 9.863041], [5.683969, 5.592558, 8.968669], [3.459027, 6.872997, 8.022684], [3.453863, 4.316946, 7.114181], [5.697556, 5.58034, 6.396276], [3.55859, 1.563034, 17.298322], [5.881948, 2.709852, 18.49926], [8.105805, 3.995252, 19.207727], [3.661327, 1.405505, 20.148047], [5.879725, 2.699766, 21.07218], [8.118338, 3.976901, 21.988726], [5.588975, 0.633678, 0.437707], [7.821134, 1.927951, 1.348051], [10.070742, 3.192729, 2.282756], [5.594444, 0.62088, 3.205965], [7.815615, 1.753514, 3.944897], [10.132382, 3.084414, 5.172418], [5.692797, 3.001217, 16.076488], [10.155152, 8.142463, 15.359539], [7.918229, 1.723083, 14.434009], [5.693287, 3.00086, 13.502889], [10.146186, 8.155583, 12.607334], [7.917324, 1.724045, 11.700225], [5.688574, 3.009031, 10.772855], [5.692722, 0.43552, 9.861468], [7.913679, 1.731984, 8.966649], [5.682873, 3.007496, 8.04681], [5.692482, 0.445367, 7.109164], [7.917003, 1.763951, 6.397392], [5.788764, 5.420117, 17.295939], [8.10082, 6.555273, 18.499372], [10.333865, 7.854667, 19.188121], [5.885855, 5.266398, 20.176016], [8.109683, 6.561645, 21.07257], [10.341048, 7.839347, 21.984432], [7.818025, 4.494378, 0.440649], [10.03713, 5.765659, 1.348042], [12.274968, 7.061261, 2.220781], [7.834356, 4.462484, 3.724733], [10.175511, 5.856248, 3.952209], [12.317813, 6.981231, 5.137306], [7.923229, 6.862936, 16.077399], [7.926537, 4.283287, 15.35951], [10.146415, 5.582031, 14.433923], [7.922113, 6.861108, 13.502958], [7.917557, 4.296818, 12.610135], [10.145466, 5.583174, 11.700328], [7.917979, 6.870968, 10.772189], [7.916936, 4.298098, 9.870477], [10.142729, 5.592306, 8.967841], [7.916803, 6.879485, 8.043356], [7.908495, 4.313031, 7.150704], [10.123409, 5.574028, 6.397059]]}, "relaxed_by_dft_angstrom": {"symbols": ["Mo", "Mo", "Mo", "Mo", "Mo", "Mo", "Mo", "Mo", "Mo", "Mo", "Mo", "Mo", "Mo", "Mo", "Mo", "Mo", "Mo", "Mo", "Mo", "Mo", "Mo", "Mo", "Mo", "Mo", "Mo", "Mo", "Mo", "Mo", "Mo", "Mo", "Mo", "Mo", "Mo", "Mo", "Mo", "Mo", "Mo", "Mo", "Mo", "Mo", "Mo", "Mo", "Mo", "Mo", "Mo", "Mo", "Mo", "Mo", "Mo", "Mo", "Mo", "Mo", "Mo", "Mo", "Mo", "Mo", "Mo", "Mo", "Mo", "Mo", "Mo", "Mo", "Mo", "Mo", "Mo", "Mo", "Mo", "Mo", "Mo", "Mo", "Mo", "Mo", "Mo", "Mo", "Mo", "Mo", "Mo", "Mo", "Mo", "Mo", "Mo", "Tl", "Mo", "Mo", "Mo", "Mo", "Mo", "Mo", "Mo", "Mo", "Mo", "Mo", "Mo", "Mo", "Mo", "Mo"], "cell": [[8.912657, 0.0, 0.0], [4.456328, 7.718587, 0.0], [-1.931076, 0.771859, 22.430559]], "positions": [[-0.895024, 1.565081, 17.297225], [1.427107, 2.691659, 18.494806], [3.650521, 3.983846, 19.203163], [-0.802729, 1.395664, 20.137054], [1.428053, 2.692691, 21.076187], [3.652983, 3.964181, 21.971282], [1.136848, 0.621056, 0.441055], [3.368243, 1.904144, 1.340535], [5.566157, 3.176712, 2.286481], [1.150982, 0.616089, 3.175455], [3.371475, 1.905481, 3.981928], [5.607206, 3.092346, 5.163598], [1.236281, 3.008121, 16.07699], [5.696482, 8.145965, 15.365131], [3.457485, 1.73024, 14.433112], [1.235665, 3.007207, 13.508139], [5.684959, 8.161881, 12.614399], [3.456997, 1.73125, 11.701805], [1.231765, 3.017783, 10.783256], [1.219993, 0.443357, 9.865865], [3.453101, 1.739818, 8.978596], [1.234142, 3.019622, 8.055631], [1.217719, 0.454793, 7.121757], [3.451026, 1.743824, 6.419749], [1.329762, 5.421913, 17.294448], [3.671787, 6.545959, 18.496675], [5.882896, 7.851081, 19.2073], [1.432909, 5.267316, 20.135497], [3.650935, 6.553224, 21.068387], [5.890454, 7.839331, 21.968436], [3.366738, 4.484248, 0.442012], [5.613318, 5.755141, 1.339961], [7.823877, 7.086888, 2.286829], [3.371774, 4.466374, 3.176198], [5.471644, 5.835146, 3.962805], [7.867226, 7.011907, 5.172953], [3.454781, 6.869975, 16.081348], [3.470446, 4.288866, 15.364813], [5.686793, 5.589321, 14.44452], [3.463685, 6.866089, 13.502446], [3.458798, 4.30489, 12.614148], [5.688144, 5.589665, 11.704207], [3.456522, 6.878303, 10.783636], [3.456016, 4.3163, 9.866303], [5.675084, 5.603021, 8.97867], [3.454282, 6.882272, 7.999714], [3.451783, 4.320452, 7.118969], [5.708257, 5.588169, 6.40662], [3.556854, 1.565129, 17.292939], [5.886552, 2.710877, 18.498147], [8.112943, 3.985511, 19.205778], [3.668845, 1.395338, 20.134207], [5.884162, 2.688892, 21.070867], [8.126081, 3.965258, 21.973473], [5.596893, 0.620932, 0.440281], [7.824936, 1.930127, 1.352126], [10.08253, 3.176006, 2.288299], [5.591907, 0.616051, 3.172399], [7.825752, 1.740513, 3.964308], [10.125638, 3.092448, 5.16328], [5.688423, 2.99873, 16.077208], [10.153827, 8.148203, 15.355815], [7.916316, 1.730294, 14.438824], [5.690531, 3.008474, 13.506495], [10.143048, 8.162786, 12.613147], [7.913879, 1.734657, 11.705479], [5.681425, 3.017715, 10.782417], [5.691121, 0.443909, 9.86471], [7.910796, 1.732462, 8.982708], [5.676071, 3.020266, 8.053656], [5.685666, 0.454823, 7.12274], [7.908352, 1.790746, 6.418305], [5.789347, 5.419167, 17.30537], [8.095248, 6.542913, 18.495081], [10.337343, 7.846908, 19.176984], [5.889347, 5.256702, 20.17133], [8.116604, 6.552821, 21.069375], [10.345029, 7.830555, 21.983181], [7.821704, 4.484211, 0.439677], [10.033683, 5.753404, 1.345995], [12.280681, 7.051854, 2.240988], [7.834607, 4.45958, 3.648698], [10.188145, 5.839615, 3.965352], [12.315764, 6.982659, 5.097641], [7.926776, 6.873081, 16.076832], [7.923238, 4.288787, 15.365033], [10.143183, 5.5872, 14.437166], [7.918407, 6.866186, 13.506367], [7.912659, 4.303735, 12.61719], [10.13872, 5.58912, 11.704332], [7.913033, 6.881957, 10.782765], [7.911951, 4.30739, 9.863769], [10.144631, 5.60182, 8.980559], [7.910914, 6.889785, 8.054052], [7.907339, 4.315428, 7.182485], [10.100961, 5.583519, 6.412978]]}}, {"cell": "Σ3(111) tilt boundary with one Tl", "site": "in place of one Mo, 0.1 Å from site 1, with like sites only 2.45 Å apart, 11 neighbours at 2.58–3.03 Å and the next at 4.05", "energy_from_the_grain_eV": -0.471, "k_mesh": [5, 5, 2], "energy_eV": -483360.6823661701, "stress_GPa": [[1.1364, 0.0184, 0.0349], [0.0184, 1.2194, -0.0871], [0.0349, -0.0871, -0.53]], "total_site_moment_bohr_magnetons": 0.0, "start_made_by": "relaxation in the learned potential PET-OMat", "start_angstrom": {"symbols": ["Mo", "Mo", "Mo", "Mo", "Mo", "Mo", "Mo", "Mo", "Mo", "Mo", "Mo", "Mo", "Mo", "Mo", "Mo", "Mo", "Mo", "Mo", "Mo", "Mo", "Mo", "Mo", "Mo", "Mo", "Mo", "Mo", "Mo", "Mo", "Mo", "Mo", "Mo", "Mo", "Mo", "Mo", "Mo", "Mo", "Mo", "Mo", "Mo", "Mo", "Mo", "Mo", "Mo", "Mo", "Mo", "Mo", "Mo", "Mo", "Mo", "Mo", "Mo", "Mo", "Mo", "Mo", "Mo", "Mo", "Mo", "Mo", "Mo", "Mo", "Mo", "Mo", "Mo", "Mo", "Mo", "Mo", "Mo", "Mo", "Mo", "Mo", "Mo", "Mo", "Mo", "Mo", "Mo", "Mo", "Mo", "Mo", "Mo", "Mo", "Mo", "Mo", "Tl", "Mo", "Mo", "Mo", "Mo", "Mo", "Mo", "Mo", "Mo", "Mo", "Mo", "Mo", "Mo", "Mo"], "cell": [[8.912657, 0.0, 0.0], [4.456328, 7.718587, 0.0], [-1.931076, 0.771859, 22.430559]], "positions": [[-0.897733, 1.562923, 17.29708], [1.424925, 2.700242, 18.498168], [3.648965, 3.995572, 19.197708], [-0.799326, 1.408093, 20.14207], [1.41636, 2.699652, 21.073928], [3.655799, 3.981394, 21.973693], [1.132312, 0.633493, 0.468633], [3.348044, 1.906602, 1.344656], [5.58819, 3.207129, 2.256849], [1.137306, 0.624677, 3.227651], [3.365656, 1.923919, 3.944823], [5.637836, 3.110282, 5.18919], [1.237154, 3.003763, 16.081009], [5.697763, 8.143478, 15.365819], [3.46208, 1.724018, 14.440527], [1.23826, 2.998794, 13.511658], [5.690414, 8.155617, 12.618823], [3.463594, 1.724518, 11.710589], [1.235275, 3.00805, 10.786612], [1.234357, 0.436779, 9.887827], [3.461053, 1.733212, 8.977823], [1.234562, 3.002594, 8.067141], [1.224377, 0.454527, 7.162053], [3.449393, 1.721187, 6.392759], [1.331735, 5.421698, 17.296582], [3.653642, 6.560172, 18.498559], [5.877856, 7.85468, 19.197701], [1.429725, 5.266935, 20.140737], [3.650198, 6.568052, 21.073998], [5.880638, 7.842212, 21.963849], [3.366198, 4.490674, 0.441547], [5.591983, 5.792206, 1.345134], [7.818261, 7.065371, 2.290691], [3.456454, 4.435823, 3.193865], [5.586064, 5.769719, 3.948126], [7.776288, 7.012997, 5.224104], [3.464645, 6.861939, 16.081195], [3.47084, 4.283338, 15.36553], [5.690003, 5.582531, 14.440758], [3.468434, 6.861337, 13.511612], [3.463495, 4.295764, 12.619217], [5.69003, 5.580828, 11.71065], [3.464399, 6.868749, 10.78602], [3.466448, 4.293839, 9.879248], [5.687111, 5.58836, 8.975827], [3.466831, 6.872233, 8.066463], [3.452431, 4.309683, 7.128651], [5.687975, 5.604974, 6.396513], [3.559035, 1.564131, 17.29713], [5.88211, 2.700435, 18.498394], [8.105212, 3.99664, 19.196385], [3.656881, 1.410356, 20.141197], [5.884509, 2.699212, 21.074124], [8.112043, 3.97635, 21.964383], [5.587239, 0.642083, 0.440312], [7.835335, 1.907209, 1.345205], [10.04204, 3.207085, 2.286788], [5.589418, 0.718958, 3.188528], [7.808015, 1.922328, 3.942581], [10.09839, 3.031552, 5.21847], [5.693089, 3.003113, 16.081412], [10.155992, 8.143478, 15.364601], [7.918378, 1.723428, 14.441836], [5.694723, 3.000977, 13.510025], [10.147442, 8.156584, 12.618853], [7.917314, 1.723982, 11.711185], [5.690805, 3.009877, 10.785304], [5.690975, 0.440011, 9.880442], [7.912974, 1.73326, 8.979809], [5.691059, 3.010664, 8.042146], [5.686242, 0.448564, 7.147509], [7.923851, 1.723343, 6.389669], [5.785918, 5.421223, 17.297035], [8.10952, 6.559632, 18.482806], [10.332761, 7.854746, 19.197313], [5.883755, 5.266628, 20.14145], [8.106738, 6.561631, 21.046615], [10.343602, 7.842434, 21.964226], [7.809742, 4.491309, 0.440711], [10.047943, 5.774844, 1.243451], [12.268304, 7.0664, 2.289545], [7.734825, 4.443244, 3.194651], [10.05267, 5.768874, 3.943691], [12.401858, 7.001671, 5.219544], [7.92197, 6.862707, 16.071355], [7.926872, 4.282736, 15.365117], [10.146974, 5.582602, 14.437503], [7.920922, 6.861412, 13.507126], [7.918062, 4.295243, 12.619073], [10.147203, 5.582197, 11.719359], [7.917957, 6.869173, 10.785458], [7.916012, 4.294051, 9.880288], [10.143947, 5.588758, 9.015455], [7.914261, 6.872217, 8.066464], [7.916816, 4.308012, 7.136942], [10.147212, 5.577179, 6.505788]]}, "relaxed_by_dft_angstrom": {"symbols": ["Mo", "Mo", "Mo", "Mo", "Mo", "Mo", "Mo", "Mo", "Mo", "Mo", "Mo", "Mo", "Mo", "Mo", "Mo", "Mo", "Mo", "Mo", "Mo", "Mo", "Mo", "Mo", "Mo", "Mo", "Mo", "Mo", "Mo", "Mo", "Mo", "Mo", "Mo", "Mo", "Mo", "Mo", "Mo", "Mo", "Mo", "Mo", "Mo", "Mo", "Mo", "Mo", "Mo", "Mo", "Mo", "Mo", "Mo", "Mo", "Mo", "Mo", "Mo", "Mo", "Mo", "Mo", "Mo", "Mo", "Mo", "Mo", "Mo", "Mo", "Mo", "Mo", "Mo", "Mo", "Mo", "Mo", "Mo", "Mo", "Mo", "Mo", "Mo", "Mo", "Mo", "Mo", "Mo", "Mo", "Mo", "Mo", "Mo", "Mo", "Mo", "Mo", "Tl", "Mo", "Mo", "Mo", "Mo", "Mo", "Mo", "Mo", "Mo", "Mo", "Mo", "Mo", "Mo", "Mo"], "cell": [[8.912657, 0.0, 0.0], [4.456328, 7.718587, 0.0], [-1.931076, 0.771859, 22.430559]], "positions": [[-0.898812, 1.564662, 17.292551], [1.424355, 2.69175, 18.496683], [3.650616, 3.992023, 19.194232], [-0.798526, 1.405287, 20.140298], [1.417703, 2.702933, 21.074624], [3.654999, 3.982104, 21.972329], [1.131422, 0.634028, 0.477274], [3.330683, 1.902871, 1.345916], [5.585862, 3.211061, 2.238151], [1.130752, 0.632567, 3.29536], [3.382177, 1.943981, 3.944183], [5.636466, 3.116883, 5.173602], [1.236499, 3.007891, 16.083519], [5.698144, 8.145221, 15.368875], [3.460563, 1.726537, 14.44548], [1.238702, 2.999961, 13.512667], [5.68899, 8.157131, 12.623061], [3.464033, 1.722789, 11.709315], [1.234899, 3.00907, 10.789983], [1.234874, 0.435786, 9.886491], [3.460653, 1.72766, 8.988992], [1.237601, 2.999937, 8.059597], [1.227147, 0.447332, 7.167401], [3.450876, 1.703412, 6.390531], [1.330852, 5.422059, 17.289875], [3.656259, 6.559004, 18.498112], [5.878101, 7.852474, 19.205565], [1.43192, 5.26336, 20.130962], [3.648181, 6.564853, 21.073995], [5.877079, 7.843307, 21.956199], [3.363972, 4.494539, 0.438736], [5.588286, 5.81292, 1.347393], [7.815526, 7.07148, 2.313958], [3.451346, 4.443749, 3.177393], [5.582412, 5.753548, 3.948771], [7.823219, 6.986982, 5.261091], [3.462399, 6.86451, 16.083857], [3.471228, 4.284927, 15.367539], [5.688393, 5.586115, 14.444729], [3.468123, 6.861401, 13.513159], [3.46316, 4.296758, 12.622618], [5.690943, 5.58079, 11.70894], [3.463114, 6.86807, 10.789979], [3.464359, 4.291787, 9.878287], [5.689647, 5.586313, 8.988191], [3.469531, 6.865473, 8.065559], [3.464835, 4.296764, 7.130408], [5.697192, 5.604851, 6.397341], [3.559587, 1.562146, 17.296885], [5.885301, 2.693962, 18.497977], [8.105886, 3.993514, 19.200295], [3.657279, 1.407819, 20.131706], [5.881193, 2.701565, 21.075049], [8.111953, 3.973582, 21.956828], [5.584711, 0.641837, 0.437129], [7.84498, 1.903706, 1.344813], [10.039154, 3.211562, 2.296859], [5.582817, 0.733902, 3.179596], [7.786454, 1.942645, 3.938288], [10.09999, 3.077974, 5.221805], [5.691103, 3.007332, 16.083821], [10.155042, 8.145841, 15.365275], [7.917982, 1.725982, 14.447326], [5.694209, 3.002152, 13.510974], [10.146827, 8.158817, 12.622671], [7.917634, 1.722862, 11.709885], [5.690384, 3.010159, 10.783487], [5.69311, 0.43528, 9.87884], [7.91787, 1.727996, 8.990662], [5.69393, 3.003731, 8.041698], [5.692365, 0.446614, 7.155866], [7.930805, 1.710312, 6.38393], [5.787335, 5.421683, 17.294571], [8.11112, 6.554312, 18.480504], [10.333923, 7.852696, 19.201644], [5.883584, 5.264001, 20.132064], [8.105751, 6.561634, 21.047157], [10.34668, 7.843262, 21.956521], [7.80834, 4.496207, 0.437946], [10.041726, 5.782899, 1.210614], [12.265495, 7.073435, 2.304448], [7.725995, 4.451184, 3.181592], [10.052116, 5.774199, 3.892423], [12.361882, 6.979532, 5.238447], [7.921602, 6.864938, 16.070085], [7.926239, 4.284288, 15.366172], [10.145948, 5.585439, 14.441592], [7.921446, 6.861325, 13.508424], [7.916418, 4.296248, 12.622517], [10.147303, 5.58243, 11.71084], [7.919188, 6.868152, 10.789912], [7.920455, 4.290943, 9.878653], [10.146961, 5.583402, 9.015574], [7.919506, 6.865223, 8.06893], [7.914969, 4.293462, 7.141101], [10.151899, 5.576074, 6.463753]]}}, {"cell": "clean Σ5(310) tilt boundary", "k_mesh": [4, 3, 2], "energy_eV": -536478.7036538422, "stress_GPa": [[3.341, 0.0, -0.0], [0.0, 1.9473, -0.0], [-0.0, -0.0, 0.4191]], "total_site_moment_bohr_magnetons": 0.0, "start_made_by": "relaxation in the learned potential PET-OMat", "start_angstrom": {"symbols": ["Mo", "Mo", "Mo", "Mo", "Mo", "Mo", "Mo", "Mo", "Mo", "Mo", "Mo", "Mo", "Mo", "Mo", "Mo", "Mo", "Mo", "Mo", "Mo", "Mo", "Mo", "Mo", "Mo", "Mo", "Mo", "Mo", "Mo", "Mo", "Mo", "Mo", "Mo", "Mo", "Mo", "Mo", "Mo", "Mo", "Mo", "Mo", "Mo", "Mo", "Mo", "Mo", "Mo", "Mo", "Mo", "Mo", "Mo", "Mo", "Mo", "Mo", "Mo", "Mo", "Mo", "Mo", "Mo", "Mo", "Mo", "Mo", "Mo", "Mo", "Mo", "Mo", "Mo", "Mo", "Mo", "Mo", "Mo", "Mo", "Mo", "Mo", "Mo", "Mo", "Mo", "Mo", "Mo", "Mo", "Mo", "Mo", "Mo", "Mo", "Mo", "Mo", "Mo", "Mo", "Mo", "Mo", "Mo", "Mo", "Mo", "Mo", "Mo", "Mo", "Mo", "Mo", "Mo", "Mo", "Mo", "Mo", "Mo", "Mo", "Mo", "Mo", "Mo", "Mo", "Mo", "Mo", "Mo", "Mo"], "cell": [[9.4533, 0.0, 0.0], [0.0, 9.964653, 0.0], [0.0, 0.0, 18.447028]], "positions": [[1.595761, 3.231498, 14.533209], [3.253524, 1.236072, 15.439747], [3.229547, 4.246029, 16.446156], [1.664673, 2.236497, 17.459469], [0.089123, 0.262707, 18.42249], [3.229547, 3.235501, 0.988775], [1.677974, 1.263132, 1.995184], [1.595761, 4.250032, 2.901722], [3.5426, 2.213315, 4.105708], [1.96705, 0.285889, 13.329222], [2.338338, 3.231498, 12.125236], [0.680576, 1.236072, 11.218698], [3.855652, 4.246029, 10.212289], [2.269427, 2.236497, 9.198976], [0.693877, 0.262707, 8.235955], [3.855652, 3.235501, 7.222642], [2.256126, 1.263132, 6.216233], [2.338338, 4.250032, 5.309695], [3.171311, 8.213825, 14.533209], [4.829074, 6.218399, 15.439747], [4.805097, 9.228356, 16.446156], [3.240223, 7.218823, 17.459469], [1.664673, 5.245033, 18.42249], [4.805097, 8.217828, 0.988775], [3.253524, 6.245458, 1.995184], [3.171311, 9.232358, 2.901722], [5.11815, 7.195641, 4.105708], [3.5426, 5.268216, 13.329222], [3.913888, 8.213825, 12.125236], [2.256126, 6.218399, 11.218698], [5.431202, 9.228356, 10.212289], [3.844977, 7.218823, 9.198976], [2.269427, 5.245033, 8.235955], [5.431202, 8.217828, 7.222642], [3.831676, 6.245458, 6.216233], [3.913888, 9.232358, 5.309695], [4.746861, 3.231498, 14.533209], [6.404624, 1.236072, 15.439747], [6.380647, 4.246029, 16.446156], [4.815773, 2.236497, 17.459469], [3.240223, 0.262707, 18.42249], [6.380647, 3.235501, 0.988775], [4.829074, 1.263132, 1.995184], [4.746861, 4.250032, 2.901722], [6.6937, 2.213315, 4.105708], [5.11815, 0.285889, 13.329222], [5.489438, 3.231498, 12.125236], [3.831676, 1.236072, 11.218698], [7.006752, 4.246029, 10.212289], [5.420527, 2.236497, 9.198976], [3.844977, 0.262707, 8.235955], [7.006752, 3.235501, 7.222642], [5.407226, 1.263132, 6.216233], [5.489438, 4.250032, 5.309695], [6.322411, 8.213825, 14.533209], [7.980174, 6.218399, 15.439747], [7.956197, 9.228356, 16.446156], [6.391323, 7.218823, 17.459469], [4.815773, 5.245033, 18.42249], [7.956197, 8.217828, 0.988775], [6.404624, 6.245458, 1.995184], [6.322411, 9.232358, 2.901722], [8.26925, 7.195641, 4.105708], [6.6937, 5.268216, 13.329222], [7.064988, 8.213825, 12.125236], [5.407226, 6.218399, 11.218698], [8.582302, 9.228356, 10.212289], [6.996077, 7.218823, 9.198976], [5.420527, 5.245033, 8.235955], [8.582302, 8.217828, 7.222642], [6.982776, 6.245458, 6.216233], [7.064988, 9.232358, 5.309695], [7.897961, 3.231498, 14.533209], [0.102424, 1.236072, 15.439747], [0.078447, 4.246029, 16.446156], [7.966873, 2.236497, 17.459469], [6.391323, 0.262707, 18.42249], [0.078447, 3.235501, 0.988775], [7.980174, 1.263132, 1.995184], [7.897961, 4.250032, 2.901722], [0.3915, 2.213315, 4.105708], [8.26925, 0.285889, 13.329222], [8.640538, 3.231498, 12.125236], [6.982776, 1.236072, 11.218698], [0.704552, 4.246029, 10.212289], [8.571627, 2.236497, 9.198976], [6.996077, 0.262707, 8.235955], [0.704552, 3.235501, 7.222642], [8.558326, 1.263132, 6.216233], [8.640538, 4.250032, 5.309695], [0.020211, 8.213825, 14.533209], [1.677974, 6.218399, 15.439747], [1.653997, 9.228356, 16.446156], [0.089123, 7.218823, 17.459469], [7.966873, 5.245033, 18.42249], [1.653997, 8.217828, 0.988775], [0.102424, 6.245458, 1.995184], [0.020211, 9.232358, 2.901722], [1.96705, 7.195641, 4.105708], [0.3915, 5.268216, 13.329222], [0.762788, 8.213825, 12.125236], [8.558326, 6.218399, 11.218698], [2.280102, 9.228356, 10.212289], [0.693877, 7.218823, 9.198976], [8.571627, 5.245033, 8.235955], [2.280102, 8.217828, 7.222642], [0.680576, 6.245458, 6.216233], [0.762788, 9.232358, 5.309695]]}, "relaxed_by_dft_angstrom": {"symbols": ["Mo", "Mo", "Mo", "Mo", "Mo", "Mo", "Mo", "Mo", "Mo", "Mo", "Mo", "Mo", "Mo", "Mo", "Mo", "Mo", "Mo", "Mo", "Mo", "Mo", "Mo", "Mo", "Mo", "Mo", "Mo", "Mo", "Mo", "Mo", "Mo", "Mo", "Mo", "Mo", "Mo", "Mo", "Mo", "Mo", "Mo", "Mo", "Mo", "Mo", "Mo", "Mo", "Mo", "Mo", "Mo", "Mo", "Mo", "Mo", "Mo", "Mo", "Mo", "Mo", "Mo", "Mo", "Mo", "Mo", "Mo", "Mo", "Mo", "Mo", "Mo", "Mo", "Mo", "Mo", "Mo", "Mo", "Mo", "Mo", "Mo", "Mo", "Mo", "Mo", "Mo", "Mo", "Mo", "Mo", "Mo", "Mo", "Mo", "Mo", "Mo", "Mo", "Mo", "Mo", "Mo", "Mo", "Mo", "Mo", "Mo", "Mo", "Mo", "Mo", "Mo", "Mo", "Mo", "Mo", "Mo", "Mo", "Mo", "Mo", "Mo", "Mo", "Mo", "Mo", "Mo", "Mo", "Mo", "Mo"], "cell": [[9.4533, 0.0, 0.0], [0.0, 9.964653, 0.0], [0.0, 0.0, 18.447028]], "positions": [[1.545399, 3.231397, 14.525687], [3.215386, 1.236383, 15.444027], [3.210681, 4.246553, 16.451432], [1.638104, 2.239576, 17.453276], [0.062554, 0.259628, 18.428683], [3.210681, 3.234977, 0.983498], [1.639836, 1.262821, 1.990903], [1.545399, 4.250133, 2.909244], [3.5426, 2.216938, 4.105708], [1.96705, 0.282266, 13.329222], [2.388701, 3.231397, 12.132758], [0.718713, 1.236383, 11.214417], [3.874518, 4.246553, 10.207012], [2.295996, 2.239576, 9.205169], [0.720446, 0.259628, 8.229762], [3.874518, 3.234977, 7.227918], [2.294263, 1.262821, 6.220513], [2.388701, 4.250133, 5.302173], [3.120949, 8.213724, 14.525687], [4.790936, 6.218709, 15.444027], [4.786231, 9.22888, 16.451432], [3.213654, 7.221902, 17.453276], [1.638104, 5.241955, 18.428683], [4.786231, 8.217304, 0.983498], [3.215386, 6.245147, 1.990903], [3.120949, 9.23246, 2.909244], [5.11815, 7.199264, 4.105708], [3.5426, 5.264593, 13.329222], [3.964251, 8.213724, 12.132758], [2.294263, 6.218709, 11.214417], [5.450068, 9.22888, 10.207012], [3.871546, 7.221902, 9.205169], [2.295996, 5.241955, 8.229762], [5.450068, 8.217304, 7.227918], [3.869813, 6.245147, 6.220513], [3.964251, 9.23246, 5.302173], [4.696499, 3.231397, 14.525687], [6.366486, 1.236383, 15.444027], [6.361781, 4.246553, 16.451432], [4.789204, 2.239576, 17.453276], [3.213654, 0.259628, 18.428683], [6.361781, 3.234977, 0.983498], [4.790936, 1.262821, 1.990903], [4.696499, 4.250133, 2.909244], [6.6937, 2.216938, 4.105708], [5.11815, 0.282266, 13.329222], [5.539801, 3.231397, 12.132758], [3.869813, 1.236383, 11.214417], [7.025618, 4.246553, 10.207012], [5.447096, 2.239576, 9.205169], [3.871546, 0.259628, 8.229762], [7.025618, 3.234977, 7.227918], [5.445363, 1.262821, 6.220513], [5.539801, 4.250133, 5.302173], [6.272049, 8.213724, 14.525687], [7.942036, 6.218709, 15.444027], [7.937331, 9.22888, 16.451432], [6.364754, 7.221902, 17.453276], [4.789204, 5.241955, 18.428683], [7.937331, 8.217304, 0.983498], [6.366486, 6.245147, 1.990903], [6.272049, 9.23246, 2.909244], [8.26925, 7.199264, 4.105708], [6.6937, 5.264593, 13.329222], [7.115351, 8.213724, 12.132758], [5.445363, 6.218709, 11.214417], [8.601168, 9.22888, 10.207012], [7.022646, 7.221902, 9.205169], [5.447096, 5.241955, 8.229762], [8.601168, 8.217304, 7.227918], [7.020913, 6.245147, 6.220513], [7.115351, 9.23246, 5.302173], [7.847599, 3.231397, 14.525687], [0.064286, 1.236383, 15.444027], [0.059581, 4.246553, 16.451432], [7.940304, 2.239576, 17.453276], [6.364754, 0.259628, 18.428683], [0.059581, 3.234977, 0.983498], [7.942036, 1.262821, 1.990903], [7.847599, 4.250133, 2.909244], [0.3915, 2.216938, 4.105708], [8.26925, 0.282266, 13.329222], [8.690901, 3.231397, 12.132758], [7.020913, 1.236383, 11.214417], [0.723418, 4.246553, 10.207012], [8.598196, 2.239576, 9.205169], [7.022646, 0.259628, 8.229762], [0.723418, 3.234977, 7.227918], [8.596463, 1.262821, 6.220513], [8.690901, 4.250133, 5.302173], [-0.030151, 8.213724, 14.525687], [1.639836, 6.218709, 15.444027], [1.635131, 9.22888, 16.451432], [0.062554, 7.221902, 17.453276], [7.940304, 5.241955, 18.428683], [1.635131, 8.217304, 0.983498], [0.064286, 6.245147, 1.990903], [-0.030151, 9.23246, 2.909244], [1.96705, 7.199264, 4.105708], [0.3915, 5.264593, 13.329222], [0.813151, 8.213724, 12.132758], [8.596463, 6.218709, 11.214417], [2.298968, 9.22888, 10.207012], [0.720446, 7.221902, 9.205169], [8.598196, 5.241955, 8.229762], [2.298968, 8.217304, 7.227918], [0.718713, 6.245147, 6.220513], [0.813151, 9.23246, 5.302173]]}}, {"cell": "Σ5(310) tilt boundary with one Tl", "site": "in place of one Mo, 0.2 Å from site 1, 14 neighbours at 2.72–3.38 Å and the next at 4.08", "energy_from_the_grain_eV": -0.996, "k_mesh": [4, 3, 2], "energy_eV": -542968.4257742657, "stress_GPa": [[2.6579, -0.0, 0.2026], [-0.0, 1.3719, -0.0], [0.2026, -0.0, -0.7824]], "total_site_moment_bohr_magnetons": 0.0, "start_made_by": "relaxation in the learned potential PET-OMat", "start_angstrom": {"symbols": ["Mo", "Mo", "Mo", "Mo", "Mo", "Mo", "Mo", "Mo", "Mo", "Mo", "Mo", "Mo", "Mo", "Mo", "Mo", "Mo", "Mo", "Mo", "Mo", "Mo", "Mo", "Mo", "Mo", "Mo", "Mo", "Mo", "Mo", "Mo", "Mo", "Mo", "Mo", "Mo", "Mo", "Mo", "Mo", "Mo", "Mo", "Mo", "Mo", "Mo", "Mo", "Mo", "Mo", "Mo", "Tl", "Mo", "Mo", "Mo", "Mo", "Mo", "Mo", "Mo", "Mo", "Mo", "Mo", "Mo", "Mo", "Mo", "Mo", "Mo", "Mo", "Mo", "Mo", "Mo", "Mo", "Mo", "Mo", "Mo", "Mo", "Mo", "Mo", "Mo", "Mo", "Mo", "Mo", "Mo", "Mo", "Mo", "Mo", "Mo", "Mo", "Mo", "Mo", "Mo", "Mo", "Mo", "Mo", "Mo", "Mo", "Mo", "Mo", "Mo", "Mo", "Mo", "Mo", "Mo", "Mo", "Mo", "Mo", "Mo", "Mo", "Mo", "Mo", "Mo", "Mo", "Mo", "Mo", "Mo"], "cell": [[9.4533, 0.0, 0.0], [0.0, 9.964653, 0.0], [0.0, 0.0, 18.447028]], "positions": [[1.553274, 3.236817, 14.528855], [3.223138, 1.239197, 15.444434], [3.219523, 4.253116, 16.450265], [1.651019, 2.244516, 17.451436], [0.089233, 0.255254, 18.406814], [3.221434, 3.240952, 0.977633], [1.64683, 1.269529, 1.995265], [1.565256, 4.248983, 2.911001], [3.532458, 2.235462, 4.110362], [1.968191, 0.286173, 13.334998], [2.38311, 3.236817, 12.14114], [0.713244, 1.239197, 11.225561], [3.867665, 4.253232, 10.221347], [2.285364, 2.244516, 9.21856], [0.712751, 0.259484, 8.240764], [3.857659, 3.244439, 7.253577], [2.289552, 1.269529, 6.227701], [2.371127, 4.248983, 5.311966], [3.128098, 8.217184, 14.533181], [4.798086, 6.222903, 15.443954], [4.794924, 9.231092, 16.451909], [3.224493, 7.223918, 17.45709], [1.652065, 5.24759, 18.431533], [4.800513, 8.210121, 0.985066], [3.233304, 6.240434, 2.002245], [3.129992, 9.233752, 2.918084], [5.116754, 7.205346, 4.10964], [3.542304, 5.271685, 13.334245], [3.956146, 8.216132, 12.138531], [2.287168, 6.221705, 11.223942], [5.443377, 9.230815, 10.222533], [3.860515, 7.224648, 9.215413], [2.284318, 5.24759, 8.238463], [5.43993, 8.208727, 7.245906], [3.852584, 6.255909, 6.230002], [3.959789, 9.238881, 5.320734], [4.699266, 3.237088, 14.526331], [6.374829, 1.241492, 15.433872], [6.370376, 4.250957, 16.450504], [4.799504, 2.247042, 17.433106], [3.223633, 0.259484, 18.429232], [6.367922, 3.24836, 0.955043], [4.763635, 1.252559, 1.925513], [4.700248, 4.264903, 2.910125], [6.694841, 2.0582, 4.111484], [5.117648, 0.281615, 13.334049], [5.536184, 3.238574, 12.148104], [3.861775, 1.24053, 11.232156], [7.019306, 4.250957, 10.219492], [5.436747, 2.249672, 9.248982], [3.84715, 0.255254, 8.263181], [7.021759, 3.24836, 7.267924], [5.405341, 1.246614, 6.369977], [5.485721, 4.301159, 5.362214], [6.278314, 8.214959, 14.528422], [7.95192, 6.224052, 15.441615], [7.946305, 9.230815, 16.447462], [6.376211, 7.222321, 17.451112], [4.800569, 5.247467, 18.422697], [7.949751, 8.208727, 0.977061], [6.382371, 6.246176, 1.990896], [6.284092, 9.210467, 2.891081], [8.272928, 7.205346, 4.113327], [6.694841, 5.272564, 13.334998], [7.111369, 8.214959, 12.141573], [5.437762, 6.224052, 11.228379], [8.594757, 9.231092, 10.218086], [7.013473, 7.222321, 9.218883], [5.434756, 5.246584, 8.253968], [8.589168, 8.210121, 7.237901], [7.007311, 6.246176, 6.23207], [7.105591, 9.210467, 5.331886], [7.853499, 3.238574, 14.521891], [0.074607, 1.24053, 15.437838], [0.068717, 4.253232, 16.448648], [7.952936, 2.249672, 17.421014], [6.376716, 0.260546, 18.40398], [0.078722, 3.244439, 0.969391], [7.984342, 1.246614, 1.852989], [7.903962, 4.301159, 2.860753], [0.403924, 2.235462, 4.112605], [8.272034, 0.281615, 13.335946], [8.690418, 3.237088, 12.143664], [7.014853, 1.241492, 11.236122], [0.716858, 4.253116, 10.21973], [8.590179, 2.247042, 9.23689], [7.012968, 0.260546, 8.266015], [0.714947, 3.240952, 7.245334], [8.626047, 1.252559, 6.297454], [8.689435, 4.264903, 5.312842], [-0.019763, 8.216132, 14.531465], [1.649214, 6.221705, 15.446052], [1.645854, 9.229229, 16.441458], [0.075868, 7.224648, 17.454582], [7.954927, 5.246584, 18.416028], [1.64962, 8.229709, 0.983423], [0.083798, 6.255909, 1.992964], [-0.023406, 9.238881, 2.902233], [1.968191, 7.204082, 4.111484], [0.394079, 5.271685, 13.33575], [0.808286, 8.217184, 12.136815], [8.591597, 6.222903, 11.22604], [2.290527, 9.229229, 10.228538], [0.711891, 7.223918, 9.212905], [8.589114, 5.247467, 8.247298], [2.286761, 8.229709, 7.239544], [0.703078, 6.240434, 6.220721], [0.806392, 9.233752, 5.304883]]}, "relaxed_by_dft_angstrom": {"symbols": ["Mo", "Mo", "Mo", "Mo", "Mo", "Mo", "Mo", "Mo", "Mo", "Mo", "Mo", "Mo", "Mo", "Mo", "Mo", "Mo", "Mo", "Mo", "Mo", "Mo", "Mo", "Mo", "Mo", "Mo", "Mo", "Mo", "Mo", "Mo", "Mo", "Mo", "Mo", "Mo", "Mo", "Mo", "Mo", "Mo", "Mo", "Mo", "Mo", "Mo", "Mo", "Mo", "Mo", "Mo", "Tl", "Mo", "Mo", "Mo", "Mo", "Mo", "Mo", "Mo", "Mo", "Mo", "Mo", "Mo", "Mo", "Mo", "Mo", "Mo", "Mo", "Mo", "Mo", "Mo", "Mo", "Mo", "Mo", "Mo", "Mo", "Mo", "Mo", "Mo", "Mo", "Mo", "Mo", "Mo", "Mo", "Mo", "Mo", "Mo", "Mo", "Mo", "Mo", "Mo", "Mo", "Mo", "Mo", "Mo", "Mo", "Mo", "Mo", "Mo", "Mo", "Mo", "Mo", "Mo", "Mo", "Mo", "Mo", "Mo", "Mo", "Mo", "Mo", "Mo", "Mo", "Mo", "Mo", "Mo"], "cell": [[9.4533, 0.0, 0.0], [0.0, 9.964653, 0.0], [0.0, 0.0, 18.447028]], "positions": [[1.55123, 3.237077, 14.525204], [3.225683, 1.235791, 15.445575], [3.216047, 4.250595, 16.448416], [1.64832, 2.241645, 17.447993], [0.087413, 0.254772, 18.402969], [3.21547, 3.243654, 0.975859], [1.659585, 1.273585, 2.001984], [1.559154, 4.251762, 2.908605], [3.529937, 2.238374, 4.113177], [1.968191, 0.288901, 13.334998], [2.385153, 3.237077, 12.144791], [0.7107, 1.235791, 11.22442], [3.869263, 4.250368, 10.222465], [2.288062, 2.241645, 9.222002], [0.713387, 0.259317, 8.241901], [3.864958, 3.234541, 7.249411], [2.276798, 1.273585, 6.220983], [2.377229, 4.251762, 5.314362], [3.121673, 8.21654, 14.530726], [4.799922, 6.220394, 15.445488], [4.792077, 9.229002, 16.450988], [3.221644, 7.223803, 17.456574], [1.647062, 5.243823, 18.430519], [4.798477, 8.212543, 0.98823], [3.235589, 6.239475, 1.996693], [3.140226, 9.23424, 2.91992], [5.106623, 7.21039, 4.103471], [3.544523, 5.273073, 13.33497], [3.963417, 8.217705, 12.143431], [2.287509, 6.219199, 11.225006], [5.447668, 9.230216, 10.225556], [3.864839, 7.22139, 9.218955], [2.289321, 5.243823, 8.239476], [5.442363, 8.211274, 7.243555], [3.855638, 6.251552, 6.237872], [3.949725, 9.243641, 5.325695], [4.697968, 3.239483, 14.524152], [6.376372, 1.241189, 15.433353], [6.368746, 4.249778, 16.452364], [4.7982, 2.245313, 17.434405], [3.222996, 0.259317, 18.428094], [6.362214, 3.246428, 0.967402], [4.7774, 1.266064, 1.92976], [4.697694, 4.265048, 2.911673], [6.694841, 2.048536, 4.111484], [5.117426, 0.28704, 13.334118], [5.538423, 3.241924, 12.150481], [3.858737, 1.240088, 11.231112], [7.020937, 4.249778, 10.217632], [5.439728, 2.247822, 9.248134], [3.848969, 0.254772, 8.267026], [7.027468, 3.246428, 7.255565], [5.400623, 1.242098, 6.363232], [5.490988, 4.297154, 5.354798], [6.272424, 8.21604, 14.525516], [7.952724, 6.224171, 15.443334], [7.942014, 9.230216, 16.444439], [6.372451, 7.221925, 17.451531], [4.796206, 5.248705, 18.423112], [7.947319, 8.211274, 0.979412], [6.384, 6.248303, 1.997511], [6.285242, 9.215051, 2.897296], [8.283059, 7.21039, 4.119496], [6.694841, 5.273955, 13.334998], [7.117258, 8.21604, 12.144479], [5.436959, 6.224171, 11.226661], [8.597606, 9.229002, 10.219007], [7.017232, 7.221925, 9.218464], [5.438244, 5.24659, 8.251925], [8.591206, 8.212543, 7.234737], [7.005682, 6.248303, 6.225456], [7.10444, 9.215051, 5.325672], [7.851259, 3.241924, 14.519514], [0.077646, 1.240088, 15.438883], [0.067119, 4.250368, 16.44753], [7.949955, 2.247822, 17.421861], [6.379301, 0.257765, 18.401224], [0.071424, 3.234541, 0.973556], [7.989059, 1.242098, 1.859735], [7.898695, 4.297154, 2.868169], [0.406446, 2.238374, 4.10979], [8.272256, 0.28704, 13.335877], [8.691715, 3.239483, 12.145843], [7.01331, 1.241189, 11.236642], [0.720335, 4.250595, 10.221579], [8.591482, 2.245313, 9.23559], [7.010381, 0.257765, 8.268771], [0.720912, 3.243654, 7.247108], [8.612283, 1.266064, 6.293207], [8.691988, 4.265048, 5.311294], [-0.027035, 8.217705, 14.526564], [1.648874, 6.219199, 15.444989], [1.641275, 9.228541, 16.442249], [0.071544, 7.22139, 17.45104], [7.951439, 5.24659, 18.41807], [1.644634, 8.228534, 0.985734], [0.080745, 6.251552, 1.985095], [-0.013342, 9.243641, 2.897272], [1.968191, 7.207831, 4.111484], [0.391859, 5.273073, 13.335025], [0.81471, 8.21654, 12.139269], [8.58976, 6.220394, 11.224508], [2.295108, 9.228541, 10.227746], [0.714739, 7.223803, 9.213421], [8.593476, 5.248705, 8.246883], [2.291748, 8.228534, 7.237233], [0.700794, 6.239475, 6.226274], [0.796157, 9.23424, 5.303047]]}}, {"cell": "Σ5(310) tilt boundary with one Tl", "site": "in place of one Mo, 0.1 Å from site 2, with like sites only 2.54 Å apart, 13 neighbours at 2.65–3.32 Å and the next at 3.91", "energy_from_the_grain_eV": -0.726, "k_mesh": [4, 3, 2], "energy_eV": -542968.1516329097, "stress_GPa": [[2.8026, -0.0422, 0.0067], [-0.0422, 1.3573, 0.1688], [0.0067, 0.1688, -0.8885]], "total_site_moment_bohr_magnetons": 0.0, "start_made_by": "relaxation in the learned potential PET-OMat", "start_angstrom": {"symbols": ["Mo", "Mo", "Mo", "Mo", "Mo", "Mo", "Mo", "Mo", "Mo", "Mo", "Mo", "Mo", "Mo", "Mo", "Mo", "Mo", "Mo", "Mo", "Mo", "Mo", "Mo", "Mo", "Mo", "Mo", "Mo", "Mo", "Mo", "Mo", "Mo", "Mo", "Mo", "Mo", "Mo", "Mo", "Mo", "Mo", "Mo", "Mo", "Mo", "Mo", "Mo", "Mo", "Mo", "Mo", "Mo", "Mo", "Mo", "Mo", "Mo", "Mo", "Mo", "Mo", "Mo", "Mo", "Mo", "Mo", "Mo", "Mo", "Mo", "Mo", "Mo", "Tl", "Mo", "Mo", "Mo", "Mo", "Mo", "Mo", "Mo", "Mo", "Mo", "Mo", "Mo", "Mo", "Mo", "Mo", "Mo", "Mo", "Mo", "Mo", "Mo", "Mo", "Mo", "Mo", "Mo", "Mo", "Mo", "Mo", "Mo", "Mo", "Mo", "Mo", "Mo", "Mo", "Mo", "Mo", "Mo", "Mo", "Mo", "Mo", "Mo", "Mo", "Mo", "Mo", "Mo", "Mo", "Mo", "Mo"], "cell": [[9.4533, 0.0, 0.0], [0.0, 9.964653, 0.0], [0.0, 0.0, 18.447028]], "positions": [[1.548452, 3.234711, 14.525224], [3.220524, 1.247665, 15.438451], [3.214442, 4.257729, 16.448334], [1.643197, 2.253702, 17.448693], [0.074782, 0.279333, 18.413647], [3.205385, 3.257097, 0.973757], [1.643919, 1.275891, 1.989379], [1.547158, 4.263192, 2.913018], [3.549886, 2.214776, 4.105632], [1.968734, 0.288449, 13.332945], [2.387394, 3.23345, 12.137966], [0.717629, 1.236353, 11.223755], [3.871952, 4.24466, 10.217709], [2.293375, 2.235342, 9.21398], [0.721212, 0.257098, 8.242971], [3.867152, 3.225779, 7.241939], [2.288608, 1.253434, 6.22132], [2.387196, 4.241682, 5.309762], [3.127683, 8.224701, 14.530152], [4.796292, 6.226884, 15.440723], [4.789649, 9.244315, 16.438249], [3.205198, 7.225193, 17.43631], [1.6397, 5.266094, 18.420749], [4.755013, 8.203861, 0.907848], [3.219164, 6.251647, 1.988312], [3.114979, 9.241155, 2.909013], [5.071229, 7.014428, 4.178013], [3.541831, 5.270714, 13.33625], [3.96574, 8.215607, 12.145534], [2.291323, 6.219215, 11.219772], [5.449332, 9.229094, 10.226177], [3.86792, 7.219329, 9.227932], [2.291333, 5.234262, 8.244785], [5.444577, 8.211125, 7.264103], [3.858675, 6.232376, 6.260737], [3.938891, 9.204932, 5.328634], [4.698977, 3.240038, 14.522206], [6.369721, 1.241647, 15.458282], [6.365376, 4.255607, 16.446311], [4.793318, 2.255413, 17.435872], [3.216499, 0.276866, 18.416493], [6.365978, 3.26483, 0.973051], [4.755788, 1.341866, 1.932562], [4.701198, 4.268916, 2.91038], [6.701518, 2.251094, 4.107433], [5.120696, 0.292184, 13.331808], [5.536958, 3.235494, 12.137401], [3.865861, 1.238006, 11.225031], [7.026113, 4.243944, 10.218661], [5.444352, 2.236419, 9.220544], [3.869477, 0.256493, 8.247906], [7.024506, 3.221162, 7.248495], [5.433659, 1.261537, 6.246956], [5.529552, 4.228681, 5.316649], [6.275774, 8.224647, 14.525547], [7.945004, 6.226688, 15.440544], [7.941357, 9.24685, 16.434247], [6.3687, 7.230657, 17.43426], [4.793549, 5.245579, 18.422986], [7.996056, 8.205445, 0.899538], [6.375492, 6.269041, 1.980529], [6.289588, 9.251965, 2.965767], [8.289964, 7.170365, 4.138096], [6.695821, 5.26802, 13.331286], [7.11829, 8.21231, 12.142711], [5.441546, 6.219067, 11.227181], [8.603819, 9.226784, 10.223981], [7.021133, 7.215147, 9.228371], [5.447484, 5.233425, 8.246786], [8.604062, 8.20784, 7.263974], [7.014318, 6.21889, 6.240722], [7.115185, 9.222575, 5.488349], [7.848632, 3.237457, 14.521542], [0.066783, 1.247333, 15.43714], [0.062868, 4.258694, 16.447839], [7.947297, 2.25571, 17.439174], [6.374025, 0.262956, 18.441324], [0.074173, 3.261563, 0.976631], [7.991417, 1.337639, 1.948138], [7.845545, 4.268719, 2.913207], [0.400641, 2.212516, 4.115101], [8.273166, 0.28426, 13.332242], [8.690778, 3.230175, 12.137507], [7.018092, 1.240834, 11.238256], [0.722889, 4.242368, 10.214236], [8.597369, 2.236468, 9.218749], [7.022068, 0.2638, 8.2828], [0.722211, 3.229165, 7.233972], [8.592006, 1.252708, 6.242462], [8.68052, 4.241656, 5.311806], [-0.024388, 8.220941, 14.531596], [1.645685, 6.224445, 15.421589], [1.640038, 9.24127, 16.451449], [0.073596, 7.230382, 17.444264], [7.940642, 5.244519, 18.42287], [1.649567, 8.234162, 0.987392], [0.071979, 6.257347, 1.987207], [0.003448, 9.24809, 2.8851], [1.962962, 7.194345, 4.114239], [0.393705, 5.266455, 13.333889], [0.817397, 8.212967, 12.14401], [8.595647, 6.217354, 11.224607], [2.298361, 9.226821, 10.21999], [0.7219, 7.213763, 9.225298], [8.597345, 5.235931, 8.241308], [2.291667, 8.216739, 7.238258], [0.715091, 6.235517, 6.228122], [0.802419, 9.222993, 5.30613]]}, "relaxed_by_dft_angstrom": {"symbols": ["Mo", "Mo", "Mo", "Mo", "Mo", "Mo", "Mo", "Mo", "Mo", "Mo", "Mo", "Mo", "Mo", "Mo", "Mo", "Mo", "Mo", "Mo", "Mo", "Mo", "Mo", "Mo", "Mo", "Mo", "Mo", "Mo", "Mo", "Mo", "Mo", "Mo", "Mo", "Mo", "Mo", "Mo", "Mo", "Mo", "Mo", "Mo", "Mo", "Mo", "Mo", "Mo", "Mo", "Mo", "Mo", "Mo", "Mo", "Mo", "Mo", "Mo", "Mo", "Mo", "Mo", "Mo", "Mo", "Mo", "Mo", "Mo", "Mo", "Mo", "Mo", "Tl", "Mo", "Mo", "Mo", "Mo", "Mo", "Mo", "Mo", "Mo", "Mo", "Mo", "Mo", "Mo", "Mo", "Mo", "Mo", "Mo", "Mo", "Mo", "Mo", "Mo", "Mo", "Mo", "Mo", "Mo", "Mo", "Mo", "Mo", "Mo", "Mo", "Mo", "Mo", "Mo", "Mo", "Mo", "Mo", "Mo", "Mo", "Mo", "Mo", "Mo", "Mo", "Mo", "Mo", "Mo", "Mo", "Mo"], "cell": [[9.4533, 0.0, 0.0], [0.0, 9.964653, 0.0], [0.0, 0.0, 18.447028]], "positions": [[1.542871, 3.236938, 14.525281], [3.215825, 1.250525, 15.440384], [3.206117, 4.25942, 16.445109], [1.633821, 2.25482, 17.450324], [0.069383, 0.279996, 18.412938], [3.19799, 3.260695, 0.971201], [1.640816, 1.270489, 1.991429], [1.544936, 4.263254, 2.91023], [3.554398, 2.215372, 4.107088], [1.96762, 0.293909, 13.329615], [2.389551, 3.237541, 12.140259], [0.71696, 1.235607, 11.223263], [3.877105, 4.242196, 10.218621], [2.300262, 2.23344, 9.214552], [0.730352, 0.256676, 8.244433], [3.877483, 3.219987, 7.237969], [2.293362, 1.256375, 6.220728], [2.397363, 4.247327, 5.302616], [3.125842, 8.230668, 14.53125], [4.793598, 6.228958, 15.441496], [4.779926, 9.249317, 16.430993], [3.199386, 7.230605, 17.434944], [1.631304, 5.268666, 18.421064], [4.745316, 8.210013, 0.911462], [3.21602, 6.256166, 1.979231], [3.115583, 9.242754, 2.91118], [5.088225, 6.997379, 4.195329], [3.536634, 5.276906, 13.338376], [3.978813, 8.212513, 12.151837], [2.293821, 6.215359, 11.216228], [5.45604, 9.228262, 10.228294], [3.877248, 7.219996, 9.228202], [2.296082, 5.233085, 8.248719], [5.459063, 8.210878, 7.2572], [3.861048, 6.225276, 6.271098], [3.939918, 9.193238, 5.325974], [4.691003, 3.244607, 14.515425], [6.366284, 1.245786, 15.45707], [6.357623, 4.25717, 16.440949], [4.78362, 2.257966, 17.431559], [3.202444, 0.278715, 18.414658], [6.354248, 3.269766, 0.973964], [4.752224, 1.341804, 1.93534], [4.703858, 4.276901, 2.910185], [6.706224, 2.225815, 4.107547], [5.118779, 0.298731, 13.330178], [5.539379, 3.23821, 12.136125], [3.866849, 1.235393, 11.224118], [7.031671, 4.240833, 10.217545], [5.452345, 2.233221, 9.219176], [3.875276, 0.255224, 8.246705], [7.033896, 3.222547, 7.245578], [5.433571, 1.25834, 6.245651], [5.539523, 4.218713, 5.311457], [6.270194, 8.227712, 14.52023], [7.941749, 6.229454, 15.441874], [7.930769, 9.248988, 16.432431], [6.360407, 7.229995, 17.430005], [4.785972, 5.246971, 18.420327], [7.978266, 8.209602, 0.909165], [6.37551, 6.279255, 1.971357], [6.289831, 9.252883, 2.975044], [8.292469, 7.172607, 4.150391], [6.692407, 5.268307, 13.33186], [7.12873, 8.213079, 12.148571], [5.444856, 6.217321, 11.223822], [8.610666, 9.22295, 10.228088], [7.027659, 7.214413, 9.228069], [5.4517, 5.231943, 8.247806], [8.613184, 8.211381, 7.261998], [7.013649, 6.217075, 6.248668], [7.13039, 9.226233, 5.48318], [7.840174, 3.23939, 14.515921], [0.066308, 1.250444, 15.439528], [0.054522, 4.258469, 16.44837], [7.939072, 2.258977, 17.437362], [6.361411, 0.265695, 18.438925], [0.062431, 3.257227, 0.980306], [7.986146, 1.320156, 1.93991], [7.831121, 4.26064, 2.916122], [0.397366, 2.223811, 4.117776], [8.27291, 0.291798, 13.332083], [8.693706, 3.229031, 12.136039], [7.019531, 1.238643, 11.237372], [0.728235, 4.241353, 10.214946], [8.602882, 2.233065, 9.218544], [7.031082, 0.262242, 8.281584], [0.729417, 3.228913, 7.230599], [8.595471, 1.253044, 6.234248], [8.684297, 4.246718, 5.306755], [-0.031569, 8.225983, 14.531867], [1.643216, 6.230231, 15.420623], [1.630541, 9.242347, 16.449787], [0.064169, 7.231999, 17.442997], [7.933659, 5.248094, 18.424495], [1.638898, 8.236072, 0.987014], [0.067837, 6.253528, 1.991242], [-0.011152, 9.235582, 2.896904], [1.981333, 7.187322, 4.116647], [0.387294, 5.261626, 13.332646], [0.827913, 8.210304, 12.151492], [8.598203, 6.213246, 11.223661], [2.306511, 9.223286, 10.225936], [0.729109, 7.212595, 9.228145], [8.6019, 5.2344, 8.241765], [2.29804, 8.216713, 7.240235], [0.719801, 6.237431, 6.231391], [0.824664, 9.223936, 5.303866]]}}, {"cell": "Σ5(310) tilt boundary with one Tl", "site": "in place of one Mo, 0.1 Å from site 3, 13 neighbours at 2.75–3.21 Å and the next at 3.95", "energy_from_the_grain_eV": -0.501, "k_mesh": [4, 3, 2], "energy_eV": -542967.9344619418, "stress_GPa": [[2.6535, 0.0118, 0.09], [0.0118, 1.1715, 0.0262], [0.09, 0.0262, -0.6497]], "total_site_moment_bohr_magnetons": 0.0, "start_made_by": "relaxation in the learned potential PET-OMat", "start_angstrom": {"symbols": ["Mo", "Mo", "Mo", "Mo", "Mo", "Mo", "Mo", "Mo", "Mo", "Mo", "Mo", "Mo", "Mo", "Mo", "Mo", "Mo", "Mo", "Mo", "Mo", "Mo", "Mo", "Mo", "Mo", "Mo", "Mo", "Mo", "Mo", "Mo", "Mo", "Mo", "Mo", "Mo", "Mo", "Mo", "Mo", "Mo", "Mo", "Mo", "Mo", "Mo", "Mo", "Mo", "Tl", "Mo", "Mo", "Mo", "Mo", "Mo", "Mo", "Mo", "Mo", "Mo", "Mo", "Mo", "Mo", "Mo", "Mo", "Mo", "Mo", "Mo", "Mo", "Mo", "Mo", "Mo", "Mo", "Mo", "Mo", "Mo", "Mo", "Mo", "Mo", "Mo", "Mo", "Mo", "Mo", "Mo", "Mo", "Mo", "Mo", "Mo", "Mo", "Mo", "Mo", "Mo", "Mo", "Mo", "Mo", "Mo", "Mo", "Mo", "Mo", "Mo", "Mo", "Mo", "Mo", "Mo", "Mo", "Mo", "Mo", "Mo", "Mo", "Mo", "Mo", "Mo", "Mo", "Mo", "Mo", "Mo"], "cell": [[9.4533, 0.0, 0.0], [0.0, 9.964653, 0.0], [0.0, 0.0, 18.447028]], "positions": [[1.550855, 3.236896, 14.524959], [3.221317, 1.244197, 15.433234], [3.215194, 4.257274, 16.436258], [1.642128, 2.246329, 17.444478], [0.068417, 0.267162, 18.432042], [3.183966, 3.291261, 0.936503], [1.646056, 1.26239, 1.986644], [1.548773, 4.24919, 2.912136], [3.494667, 2.267421, 4.265988], [1.968136, 0.284546, 13.335232], [2.386935, 3.233608, 12.138588], [0.714018, 1.240699, 11.22442], [3.871577, 4.251483, 10.220845], [2.290623, 2.242088, 9.21969], [0.711118, 0.258031, 8.245821], [3.867632, 3.241488, 7.255539], [2.280657, 1.267783, 6.248672], [2.363601, 4.258113, 5.327525], [3.12653, 8.21815, 14.52649], [4.794762, 6.224107, 15.437746], [4.790938, 9.233884, 16.44271], [3.2224, 7.220977, 17.449516], [1.637787, 5.253983, 18.421513], [4.788465, 8.225911, 0.985782], [3.226887, 6.239833, 1.994162], [3.045776, 9.162405, 2.94547], [5.120671, 7.169969, 4.112291], [3.544799, 5.268432, 13.329583], [3.961006, 8.217695, 12.135808], [2.290593, 6.222708, 11.224001], [5.446917, 9.232939, 10.214095], [3.867156, 7.225279, 9.216701], [2.292117, 5.245965, 8.2472], [5.44729, 8.218862, 7.237546], [3.864477, 6.243913, 6.241714], [3.952274, 9.217653, 5.321547], [4.704647, 3.232056, 14.536003], [6.372735, 1.243828, 15.430932], [6.368146, 4.258373, 16.429684], [4.797448, 2.240732, 17.459887], [3.191249, 0.242071, 18.388678], [6.419507, 3.309673, 0.920427], [4.828709, 1.290939, 2.084513], [4.70632, 4.263071, 2.891977], [6.768303, 2.25845, 4.189596], [5.11877, 0.286134, 13.330756], [5.537935, 3.235125, 12.13707], [3.865784, 1.240881, 11.222622], [7.020673, 4.250868, 10.216898], [5.44263, 2.242623, 9.213413], [3.866592, 0.260873, 8.243779], [7.01651, 3.242458, 7.24163], [5.438143, 1.263729, 6.237083], [5.531829, 4.257773, 5.310087], [6.276125, 8.217795, 14.524626], [7.9459, 6.224264, 15.442049], [7.951264, 9.229085, 16.442286], [6.370153, 7.221973, 17.447028], [4.79423, 5.264564, 18.415924], [7.9495, 8.20741, 0.977065], [6.37448, 6.24177, 1.985853], [6.332763, 9.125077, 2.944146], [8.284851, 7.179238, 4.116177], [6.694953, 5.269364, 13.328532], [7.11178, 8.218481, 12.134901], [5.440997, 6.224716, 11.221474], [8.596634, 9.233431, 10.212057], [7.01736, 7.225536, 9.213362], [5.442968, 5.243, 8.241626], [8.598079, 8.218231, 7.237751], [7.015287, 6.244915, 6.231315], [7.114812, 9.227863, 5.307925], [7.853191, 3.237442, 14.522866], [0.070369, 1.239366, 15.444099], [0.066655, 4.251385, 16.44908], [7.954613, 2.244712, 17.440617], [6.408309, 0.239012, 18.375252], [0.072273, 3.237834, 0.984128], [7.945245, 1.260932, 1.993154], [7.858321, 4.250981, 2.907426], [0.402853, 2.209111, 4.108447], [8.269306, 0.28681, 13.333081], [8.688246, 3.235096, 12.134883], [7.016171, 1.241243, 11.221376], [0.718946, 4.250435, 10.218263], [8.590623, 2.242311, 9.216643], [7.016098, 0.263978, 8.237611], [0.709609, 3.237668, 7.250671], [8.594115, 1.263924, 6.234739], [8.694261, 4.253625, 5.309989], [-0.029022, 8.21336, 14.510374], [1.643911, 6.226013, 15.44203], [1.637669, 9.232093, 16.449561], [0.07082, 7.238368, 17.444175], [7.952549, 5.249092, 18.418075], [1.637974, 8.215422, 0.983908], [0.072678, 6.243625, 1.991607], [-0.025536, 9.234708, 2.908332], [1.957495, 7.162329, 4.124442], [0.392945, 5.268228, 13.330673], [0.810015, 8.216876, 12.134825], [8.591748, 6.2243, 11.221968], [2.296021, 9.232446, 10.213628], [0.714965, 7.225375, 9.219239], [8.59206, 5.244996, 8.240842], [2.293097, 8.219453, 7.237549], [0.705578, 6.250645, 6.25058], [0.805022, 9.226629, 5.306418]]}, "relaxed_by_dft_angstrom": {"symbols": ["Mo", "Mo", "Mo", "Mo", "Mo", "Mo", "Mo", "Mo", "Mo", "Mo", "Mo", "Mo", "Mo", "Mo", "Mo", "Mo", "Mo", "Mo", "Mo", "Mo", "Mo", "Mo", "Mo", "Mo", "Mo", "Mo", "Mo", "Mo", "Mo", "Mo", "Mo", "Mo", "Mo", "Mo", "Mo", "Mo", "Mo", "Mo", "Mo", "Mo", "Mo", "Mo", "Tl", "Mo", "Mo", "Mo", "Mo", "Mo", "Mo", "Mo", "Mo", "Mo", "Mo", "Mo", "Mo", "Mo", "Mo", "Mo", "Mo", "Mo", "Mo", "Mo", "Mo", "Mo", "Mo", "Mo", "Mo", "Mo", "Mo", "Mo", "Mo", "Mo", "Mo", "Mo", "Mo", "Mo", "Mo", "Mo", "Mo", "Mo", "Mo", "Mo", "Mo", "Mo", "Mo", "Mo", "Mo", "Mo", "Mo", "Mo", "Mo", "Mo", "Mo", "Mo", "Mo", "Mo", "Mo", "Mo", "Mo", "Mo", "Mo", "Mo", "Mo", "Mo", "Mo", "Mo", "Mo", "Mo"], "cell": [[9.4533, 0.0, 0.0], [0.0, 9.964653, 0.0], [0.0, 0.0, 18.447028]], "positions": [[1.549715, 3.240584, 14.523795], [3.222037, 1.244449, 15.429186], [3.215618, 4.255136, 16.432479], [1.636823, 2.248559, 17.437845], [0.070314, 0.274062, 18.435549], [3.172535, 3.29708, 0.934821], [1.668902, 1.27067, 1.988743], [1.54575, 4.250218, 2.915484], [3.501806, 2.251155, 4.275579], [1.964468, 0.280754, 13.335452], [2.386436, 3.233042, 12.140419], [0.710351, 1.239965, 11.227068], [3.871181, 4.248783, 10.222948], [2.291931, 2.240846, 9.218456], [0.711477, 0.258973, 8.248613], [3.870062, 3.238739, 7.253784], [2.269313, 1.265867, 6.247744], [2.368873, 4.25361, 5.324507], [3.126756, 8.21366, 14.52601], [4.795649, 6.222805, 15.439093], [4.78897, 9.231278, 16.437248], [3.225776, 7.222845, 17.451013], [1.635628, 5.25509, 18.418482], [4.784945, 8.238274, 0.989382], [3.232059, 6.238126, 1.997902], [3.069016, 9.172068, 2.950217], [5.127951, 7.15743, 4.118527], [3.543803, 5.267978, 13.326793], [3.959293, 8.219671, 12.138813], [2.287441, 6.221775, 11.224022], [5.446923, 9.231126, 10.214444], [3.866145, 7.223598, 9.217474], [2.290842, 5.242876, 8.245697], [5.449054, 8.217009, 7.240342], [3.862865, 6.247161, 6.247459], [3.945229, 9.206219, 5.323474], [4.701131, 3.231729, 14.534799], [6.372908, 1.247222, 15.425123], [6.36596, 4.259085, 16.42472], [4.800722, 2.239341, 17.460378], [3.182127, 0.244187, 18.382326], [6.413082, 3.316787, 0.920466], [4.842777, 1.294081, 2.065739], [4.72307, 4.246401, 2.888194], [6.769641, 2.247931, 4.193855], [5.115886, 0.282972, 13.329237], [5.538457, 3.233963, 12.137078], [3.862672, 1.237947, 11.223126], [7.020058, 4.249596, 10.219395], [5.443188, 2.24195, 9.211571], [3.867456, 0.262114, 8.242516], [7.018741, 3.244136, 7.242444], [5.427115, 1.260134, 6.226942], [5.522848, 4.264531, 5.311349], [6.272127, 8.218136, 14.524331], [7.944969, 6.22406, 15.443723], [7.948554, 9.228689, 16.440253], [6.372181, 7.219234, 17.447447], [4.795244, 5.270973, 18.417995], [7.951923, 8.206094, 0.98091], [6.376588, 6.246855, 1.983643], [6.340649, 9.124488, 2.952813], [8.279434, 7.185223, 4.115169], [6.693034, 5.27026, 13.326951], [7.112815, 8.222853, 12.140505], [5.43829, 6.224892, 11.223309], [8.594948, 9.233184, 10.214596], [7.017382, 7.225866, 9.215467], [5.444375, 5.243649, 8.243862], [8.598402, 8.215851, 7.241479], [7.013784, 6.244795, 6.234451], [7.114604, 9.236258, 5.309998], [7.849959, 3.240468, 14.522601], [0.07293, 1.239707, 15.446331], [0.063362, 4.253487, 16.446138], [7.956755, 2.244635, 17.435021], [6.419566, 0.238862, 18.369211], [0.068577, 3.238207, 0.981807], [7.944211, 1.261871, 1.996794], [7.858371, 4.252615, 2.912649], [0.399627, 2.202134, 4.108659], [8.264436, 0.292761, 13.335927], [8.688332, 3.236316, 12.136719], [7.012316, 1.240061, 11.220195], [0.717536, 4.250679, 10.221274], [8.591535, 2.24281, 9.218713], [7.014965, 0.265146, 8.236922], [0.711624, 3.241797, 7.25112], [8.587802, 1.267476, 6.240996], [8.7004, 4.248886, 5.306389], [-0.029994, 8.209424, 14.505445], [1.644766, 6.224155, 15.443875], [1.633147, 9.233063, 16.442325], [0.074759, 7.241899, 17.444283], [7.951519, 5.248145, 18.414487], [1.640086, 8.214666, 0.988704], [0.075108, 6.243838, 1.985727], [-0.014405, 9.23238, 2.908378], [1.958326, 7.168357, 4.119778], [0.392083, 5.272739, 13.32778], [0.808234, 8.216983, 12.138114], [8.587817, 6.223826, 11.221233], [2.295293, 9.232076, 10.212684], [0.711703, 7.224354, 9.2205], [8.591527, 5.244859, 8.240791], [2.291477, 8.218886, 7.239767], [0.707168, 6.248856, 6.247407], [0.799779, 9.225446, 5.308364]]}}, {"cell": "clean Σ5(210) tilt boundary", "k_mesh": [4, 5, 2], "energy_eV": -417259.3642981963, "stress_GPa": [[2.1112, -0.0, -0.0], [-0.0, 2.8849, 0.6803], [-0.0, 0.6803, 0.0646]], "total_site_moment_bohr_magnetons": 0.0, "start_made_by": "relaxation in the learned potential PET-OMat", "start_angstrom": {"symbols": ["Mo", "Mo", "Mo", "Mo", "Mo", "Mo", "Mo", "Mo", "Mo", "Mo", "Mo", "Mo", "Mo", "Mo", "Mo", "Mo", "Mo", "Mo", "Mo", "Mo", "Mo", "Mo", "Mo", "Mo", "Mo", "Mo", "Mo", "Mo", "Mo", "Mo", "Mo", "Mo", "Mo", "Mo", "Mo", "Mo", "Mo", "Mo", "Mo", "Mo", "Mo", "Mo", "Mo", "Mo", "Mo", "Mo", "Mo", "Mo", "Mo", "Mo", "Mo", "Mo", "Mo", "Mo", "Mo", "Mo", "Mo", "Mo", "Mo", "Mo", "Mo", "Mo", "Mo", "Mo", "Mo", "Mo", "Mo", "Mo", "Mo", "Mo", "Mo", "Mo", "Mo", "Mo", "Mo", "Mo", "Mo", "Mo", "Mo", "Mo", "Mo", "Mo", "Mo", "Mo"], "cell": [[9.4533, 0.0, 0.0], [0.0, 7.046074, -0.0], [0.0, -3.053299, 20.233088]], "positions": [[2.997783, 3.640136, 15.778866], [1.420515, 1.489416, 16.31053], [2.972782, -0.55738, 17.06934], [1.408091, 4.330616, 17.81642], [2.986838, 2.212335, 18.487894], [1.411616, 0.116367, 19.184777], [2.984653, -1.9943, 19.892651], [1.409103, 5.977842, 0.371061], [2.987166, 3.867176, 1.078935], [1.411288, 1.771207, 1.775817], [2.983641, -0.347074, 2.447291], [1.397232, 4.540922, 3.194372], [2.996065, 2.494126, 3.953182], [1.422233, 0.343406, 4.484846], [1.345103, -1.209489, 15.034734], [1.476311, 3.193314, 13.77445], [9.368434, 0.974636, 13.608447], [1.586668, -1.137845, 12.573951], [9.403434, 3.758377, 11.776877], [1.529087, 1.619054, 11.233586], [9.423526, -0.430827, 10.546249], [1.545776, 4.414369, 9.717463], [9.406837, 2.364488, 9.030125], [1.525684, 0.225165, 8.486834], [0.011118, 5.121387, 7.689761], [1.490684, 3.008906, 6.655264], [9.354061, 0.790228, 6.489261], [2.920653, 5.193031, 5.228978], [6.148883, 3.640136, 15.778866], [4.571615, 1.489416, 16.31053], [6.123882, -0.55738, 17.06934], [4.559191, 4.330616, 17.81642], [6.137938, 2.212335, 18.487894], [4.562716, 0.116367, 19.184777], [6.135753, -1.9943, 19.892651], [4.560203, 5.977842, 0.371061], [6.138266, 3.867176, 1.078935], [4.562388, 1.771207, 1.775817], [6.134741, -0.347074, 2.447291], [4.548332, 4.540922, 3.194372], [6.147165, 2.494126, 3.953182], [4.573333, 0.343406, 4.484846], [4.496203, -1.209489, 15.034734], [4.627411, 3.193314, 13.77445], [3.066234, 0.974636, 13.608447], [4.737768, -1.137845, 12.573951], [3.101234, 3.758377, 11.776877], [4.680187, 1.619054, 11.233586], [3.121326, -0.430827, 10.546249], [4.696876, 4.414369, 9.717463], [3.104637, 2.364488, 9.030125], [4.676784, 0.225165, 8.486834], [3.162218, 5.121387, 7.689761], [4.641784, 3.008906, 6.655264], [3.051861, 0.790228, 6.489261], [6.071753, 5.193031, 5.228978], [9.299983, 3.640136, 15.778866], [7.722715, 1.489416, 16.31053], [9.274982, -0.55738, 17.06934], [7.710291, 4.330616, 17.81642], [9.289038, 2.212335, 18.487894], [7.713816, 0.116367, 19.184777], [9.286853, -1.9943, 19.892651], [7.711303, 5.977842, 0.371061], [9.289366, 3.867176, 1.078935], [7.713488, 1.771207, 1.775817], [9.285841, -0.347074, 2.447291], [7.699432, 4.540922, 3.194372], [9.298265, 2.494126, 3.953182], [7.724433, 0.343406, 4.484846], [7.647303, -1.209489, 15.034734], [7.778511, 3.193314, 13.77445], [6.217334, 0.974636, 13.608447], [7.888868, -1.137845, 12.573951], [6.252334, 3.758377, 11.776877], [7.831287, 1.619054, 11.233586], [6.272426, -0.430827, 10.546249], [7.847976, 4.414369, 9.717463], [6.255737, 2.364488, 9.030125], [7.827884, 0.225165, 8.486834], [6.313318, 5.121387, 7.689761], [7.792884, 3.008906, 6.655264], [6.202961, 0.790228, 6.489261], [9.222853, 5.193031, 5.228978]]}, "relaxed_by_dft_angstrom": {"symbols": ["Mo", "Mo", "Mo", "Mo", "Mo", "Mo", "Mo", "Mo", "Mo", "Mo", "Mo", "Mo", "Mo", "Mo", "Mo", "Mo", "Mo", "Mo", "Mo", "Mo", "Mo", "Mo", "Mo", "Mo", "Mo", "Mo", "Mo", "Mo", "Mo", "Mo", "Mo", "Mo", "Mo", "Mo", "Mo", "Mo", "Mo", "Mo", "Mo", "Mo", "Mo", "Mo", "Mo", "Mo", "Mo", "Mo", "Mo", "Mo", "Mo", "Mo", "Mo", "Mo", "Mo", "Mo", "Mo", "Mo", "Mo", "Mo", "Mo", "Mo", "Mo", "Mo", "Mo", "Mo", "Mo", "Mo", "Mo", "Mo", "Mo", "Mo", "Mo", "Mo", "Mo", "Mo", "Mo", "Mo", "Mo", "Mo", "Mo", "Mo", "Mo", "Mo", "Mo", "Mo"], "cell": [[9.4533, 0.0, 0.0], [0.0, 7.046074, 0.0], [0.0, -3.053299, 20.233088]], "positions": [[2.954539, 3.603822, 15.80185], [1.395892, 1.450351, 16.31299], [2.915157, -0.58458, 17.067866], [1.364966, 4.325785, 17.814678], [2.950247, 2.198098, 18.488725], [1.375812, 0.106427, 19.184645], [2.944017, -1.994581, 19.902513], [1.368467, 5.978123, 0.361198], [2.951362, 3.877115, 1.079066], [1.374697, 1.785444, 1.774987], [2.940516, -0.342243, 2.449033], [1.339607, 4.568123, 3.195846], [2.971442, 2.533191, 3.950722], [1.378989, 0.37972, 4.461862], [1.226199, -1.214053, 15.004457], [1.498674, 3.257589, 13.785637], [9.393061, 1.011698, 13.588055], [1.709827, -1.13447, 12.574357], [9.481789, 3.753177, 11.771745], [1.596245, 1.622353, 11.228971], [9.508416, -0.436899, 10.548384], [1.630666, 4.420441, 9.715327], [9.473995, 2.361189, 9.034741], [1.604039, 0.230365, 8.491966], [0.134277, 5.118012, 7.689355], [1.515311, 2.971844, 6.675657], [9.376424, 0.725953, 6.478075], [2.801749, 5.197595, 5.259254], [6.105639, 3.603822, 15.80185], [4.546992, 1.450351, 16.31299], [6.066257, -0.58458, 17.067866], [4.516066, 4.325785, 17.814678], [6.101347, 2.198098, 18.488725], [4.526912, 0.106427, 19.184645], [6.095117, -1.994581, 19.902513], [4.519567, 5.978123, 0.361198], [6.102462, 3.877115, 1.079066], [4.525797, 1.785444, 1.774987], [6.091616, -0.342243, 2.449033], [4.490707, 4.568123, 3.195846], [6.122542, 2.533191, 3.950722], [4.530089, 0.37972, 4.461862], [4.377299, -1.214053, 15.004457], [4.649774, 3.257589, 13.785637], [3.090861, 1.011698, 13.588055], [4.860927, -1.13447, 12.574357], [3.179589, 3.753177, 11.771745], [4.747345, 1.622353, 11.228971], [3.206216, -0.436899, 10.548384], [4.781766, 4.420441, 9.715327], [3.171795, 2.361189, 9.034741], [4.755139, 0.230365, 8.491966], [3.285377, 5.118012, 7.689355], [4.666411, 2.971844, 6.675657], [3.074224, 0.725953, 6.478075], [5.952849, 5.197595, 5.259254], [9.256739, 3.603822, 15.80185], [7.698092, 1.450351, 16.31299], [9.217357, -0.58458, 17.067866], [7.667166, 4.325785, 17.814678], [9.252447, 2.198098, 18.488725], [7.678012, 0.106427, 19.184645], [9.246217, -1.994581, 19.902513], [7.670667, 5.978123, 0.361198], [9.253562, 3.877115, 1.079066], [7.676897, 1.785444, 1.774987], [9.242716, -0.342243, 2.449033], [7.641807, 4.568123, 3.195846], [9.273642, 2.533191, 3.950722], [7.681189, 0.37972, 4.461862], [7.528399, -1.214053, 15.004457], [7.800874, 3.257589, 13.785637], [6.241961, 1.011698, 13.588055], [8.012027, -1.13447, 12.574357], [6.330689, 3.753177, 11.771745], [7.898445, 1.622353, 11.228971], [6.357316, -0.436899, 10.548384], [7.932866, 4.420441, 9.715327], [6.322895, 2.361189, 9.034741], [7.906239, 0.230365, 8.491966], [6.436477, 5.118012, 7.689355], [7.817511, 2.971844, 6.675657], [6.225324, 0.725953, 6.478075], [9.103949, 5.197595, 5.259254]]}}, {"cell": "Σ5(210) tilt boundary with one Tl", "site": "in place of one Mo, 0.2 Å from site 3, 12 neighbours at 2.65–3.33 Å and the next at 3.80", "energy_from_the_grain_eV": -1.573, "k_mesh": [4, 5, 2], "energy_eV": -423749.61598515447, "stress_GPa": [[1.1412, -0.001, 0.6156], [-0.001, 1.8719, 0.4897], [0.6156, 0.4897, -2.2275]], "total_site_moment_bohr_magnetons": 0.0, "start_made_by": "relaxation in the learned potential PET-OMat", "start_angstrom": {"symbols": ["Mo", "Mo", "Mo", "Mo", "Mo", "Mo", "Mo", "Mo", "Mo", "Mo", "Mo", "Mo", "Mo", "Mo", "Mo", "Mo", "Mo", "Mo", "Mo", "Mo", "Mo", "Mo", "Mo", "Mo", "Mo", "Mo", "Mo", "Mo", "Mo", "Mo", "Mo", "Mo", "Mo", "Mo", "Mo", "Mo", "Mo", "Mo", "Mo", "Mo", "Mo", "Mo", "Mo", "Mo", "Mo", "Mo", "Mo", "Mo", "Mo", "Mo", "Mo", "Mo", "Mo", "Mo", "Mo", "Tl", "Mo", "Mo", "Mo", "Mo", "Mo", "Mo", "Mo", "Mo", "Mo", "Mo", "Mo", "Mo", "Mo", "Mo", "Mo", "Mo", "Mo", "Mo", "Mo", "Mo", "Mo", "Mo", "Mo", "Mo", "Mo", "Mo", "Mo", "Mo"], "cell": [[9.4533, 0.0, 0.0], [0.0, 7.046074, 0.0], [0.0, -3.053299, 20.233088]], "positions": [[2.993837, 3.637651, 15.791858], [1.433372, 1.481255, 16.310579], [2.973236, -0.549384, 17.060206], [1.414824, 4.356701, 17.803855], [2.995651, 2.233445, 18.477908], [1.422166, 0.138477, 19.159864], [2.99318, -1.955953, 19.881901], [1.417317, 6.021613, 0.333561], [2.989792, 3.906061, 1.047102], [1.421375, 1.824315, 1.756929], [2.986758, -0.300079, 2.421726], [1.400315, 4.617349, 3.132946], [3.012881, 2.568167, 3.945849], [1.414696, 0.439456, 4.444269], [1.338972, -1.209346, 15.014098], [1.480341, 3.224894, 13.793459], [9.353521, 0.966342, 13.556746], [1.581166, -1.172587, 12.577898], [9.425061, 3.711554, 11.798323], [1.525106, 1.582366, 11.240666], [9.423492, -0.474858, 10.557112], [1.542863, 4.37921, 9.728672], [9.406752, 2.311899, 9.054972], [1.53633, 0.180941, 8.490722], [-0.006555, 5.066935, 7.689183], [1.482638, 2.954372, 6.723159], [9.350797, 0.684074, 6.481816], [2.808441, 5.208663, 5.219466], [6.141346, 3.651715, 15.79221], [4.582814, 1.487349, 16.324662], [6.126965, -0.547726, 17.058051], [4.565464, 4.361787, 17.800463], [6.148025, 2.240319, 18.47703], [4.574403, 0.141659, 19.168745], [6.143967, -1.963408, 19.89555], [4.567088, 6.020857, 0.33314], [6.148816, 3.91385, 1.039004], [4.574583, 1.818357, 1.75109], [6.141474, -0.317553, 2.432714], [4.514958, 4.600721, 3.09551], [6.160022, 2.548687, 3.88566], [4.551202, 0.425251, 4.428813], [4.488001, -1.208063, 15.002214], [4.632499, 3.212739, 13.801672], [3.065055, 0.966342, 13.556746], [4.718106, -1.18643, 12.562982], [3.100899, 3.711554, 11.798323], [4.6741, 1.582181, 11.265632], [3.115534, -0.474858, 10.557112], [4.685635, 4.385491, 9.76918], [3.096759, 2.311899, 9.054972], [4.68444, 0.200365, 8.514078], [3.168887, 5.066935, 7.689183], [4.612473, 2.90661, 6.784263], [3.063184, 0.684074, 6.481816], [6.065622, 5.099198, 5.337615], [9.288854, 3.637651, 15.791858], [7.73723, 1.487349, 16.324662], [9.280694, -0.549384, 17.060206], [7.717483, 4.361787, 17.800463], [9.300399, 2.233445, 18.477908], [7.723228, 0.141659, 19.168745], [9.294753, -1.955953, 19.881901], [7.720846, 6.020857, 0.33314], [9.30784, 3.906061, 1.047102], [7.721466, 1.818357, 1.75109], [9.29619, -0.300079, 2.421726], [7.738972, 4.600721, 3.09551], [9.307163, 2.568167, 3.945849], [7.73149, 0.425251, 4.428813], [7.643243, -1.208063, 15.002214], [7.781483, 3.212739, 13.801672], [6.209288, 0.933095, 14.023123], [7.897526, -1.18643, 12.562982], [6.26298, 3.709066, 11.810761], [7.829411, 1.582181, 11.265632], [6.269513, -0.451862, 10.607543], [7.853391, 4.385491, 9.76918], [6.251756, 2.311141, 9.087441], [7.841519, 0.200365, 8.514078], [6.307816, 5.140617, 7.953693], [7.806103, 2.90661, 6.784263], [6.206991, 0.76144, 6.473746], [9.322802, 5.208663, 5.219466]]}, "relaxed_by_dft_angstrom": {"symbols": ["Mo", "Mo", "Mo", "Mo", "Mo", "Mo", "Mo", "Mo", "Mo", "Mo", "Mo", "Mo", "Mo", "Mo", "Mo", "Mo", "Mo", "Mo", "Mo", "Mo", "Mo", "Mo", "Mo", "Mo", "Mo", "Mo", "Mo", "Mo", "Mo", "Mo", "Mo", "Mo", "Mo", "Mo", "Mo", "Mo", "Mo", "Mo", "Mo", "Mo", "Mo", "Mo", "Mo", "Mo", "Mo", "Mo", "Mo", "Mo", "Mo", "Mo", "Mo", "Mo", "Mo", "Mo", "Mo", "Tl", "Mo", "Mo", "Mo", "Mo", "Mo", "Mo", "Mo", "Mo", "Mo", "Mo", "Mo", "Mo", "Mo", "Mo", "Mo", "Mo", "Mo", "Mo", "Mo", "Mo", "Mo", "Mo", "Mo", "Mo", "Mo", "Mo", "Mo", "Mo"], "cell": [[9.4533, 0.0, 0.0], [0.0, 7.046074, 0.0], [0.0, -3.053299, 20.233088]], "positions": [[2.948264, 3.650191, 15.788722], [1.390243, 1.49754, 16.309184], [2.926311, -0.540311, 17.051904], [1.370901, 4.360549, 17.797289], [2.959321, 2.238265, 18.476573], [1.391995, 0.143289, 19.158872], [2.962527, -1.95353, 19.87713], [1.39021, 6.026261, 0.331242], [2.965494, 3.907078, 1.048937], [1.402595, 1.821087, 1.757106], [2.972283, -0.29995, 2.423758], [1.399108, 4.613047, 3.127508], [3.002004, 2.567809, 3.951194], [1.419043, 0.430692, 4.439657], [1.23296, -1.198153, 15.017158], [1.480448, 3.208311, 13.778938], [9.365497, 0.952371, 13.57611], [1.692288, -1.189012, 12.587856], [9.468149, 3.703716, 11.786551], [1.568755, 1.561043, 11.245258], [9.49005, -0.482389, 10.551918], [1.587857, 4.365838, 9.742892], [9.448564, 2.300756, 9.043488], [1.566452, 0.167394, 8.483112], [0.032234, 5.065703, 7.674353], [1.513748, 2.960499, 6.740406], [9.365964, 0.704458, 6.480699], [2.788645, 5.230998, 5.240286], [6.100087, 3.679786, 15.779766], [4.540335, 1.5083, 16.320429], [6.074401, -0.534246, 17.049315], [4.521442, 4.365682, 17.795343], [6.107227, 2.250297, 18.469068], [4.542191, 0.14558, 19.169249], [6.11323, -1.958368, 19.889069], [4.537609, 6.023506, 0.334036], [6.120822, 3.915664, 1.029848], [4.55688, 1.814749, 1.754518], [6.13125, -0.323601, 2.432094], [4.508191, 4.590871, 3.104099], [6.143342, 2.539489, 3.865083], [4.56453, 0.400186, 4.441836], [4.364224, -1.209775, 15.005064], [4.62583, 3.190343, 13.796011], [3.074478, 0.960583, 13.585767], [4.842502, -1.201542, 12.589994], [3.148761, 3.701972, 11.790121], [4.715128, 1.563775, 11.265201], [3.1731, -0.480231, 10.566013], [4.736231, 4.380263, 9.771891], [3.141336, 2.296388, 9.055173], [4.719762, 0.182893, 8.50823], [3.177356, 5.074767, 7.728149], [4.653101, 2.941656, 6.813852], [3.093683, 0.729799, 6.475259], [6.115475, 5.110878, 5.311162], [9.248257, 3.65532, 15.779453], [7.689434, 1.507603, 16.324031], [9.22357, -0.53595, 17.054614], [7.673366, 4.36512, 17.797142], [9.261473, 2.240832, 18.47539], [7.687334, 0.146374, 19.164374], [9.266183, -1.951288, 19.873828], [7.692696, 6.024763, 0.327133], [9.279059, 3.90818, 1.048779], [7.698149, 1.811728, 1.745953], [9.287899, -0.296577, 2.411648], [7.731553, 4.587152, 3.075371], [9.298405, 2.550818, 3.942633], [7.742312, 0.403638, 4.43543], [7.556857, -1.211041, 15.02183], [7.785321, 3.163922, 13.795583], [6.202372, 0.913354, 14.040318], [8.012238, -1.198802, 12.570853], [6.31122, 3.68727, 11.81341], [7.884212, 1.556062, 11.262004], [6.334332, -0.463689, 10.631712], [7.896055, 4.373454, 9.766837], [6.292617, 2.307889, 9.095975], [7.858645, 0.177041, 8.512893], [6.317228, 5.157034, 7.950935], [7.841747, 2.947391, 6.805601], [6.22576, 0.86052, 6.472265], [9.338371, 5.213043, 5.178304]]}}, {"cell": "Σ5(210) tilt boundary with one Tl", "site": "in place of one Mo, 0.2 Å from site 2, 16 neighbours at 2.90–3.62 Å and the next at 4.52", "energy_from_the_grain_eV": -1.49, "k_mesh": [4, 5, 2], "energy_eV": -423749.56944887247, "stress_GPa": [[1.4205, -0.0164, 0.2511], [-0.0164, 1.752, 0.651], [0.2511, 0.651, -1.4982]], "total_site_moment_bohr_magnetons": 0.0, "start_made_by": "relaxation in the learned potential PET-OMat", "start_angstrom": {"symbols": ["Mo", "Mo", "Mo", "Mo", "Mo", "Mo", "Mo", "Mo", "Mo", "Mo", "Mo", "Mo", "Mo", "Mo", "Mo", "Mo", "Mo", "Mo", "Mo", "Mo", "Mo", "Mo", "Mo", "Mo", "Mo", "Mo", "Mo", "Mo", "Mo", "Mo", "Mo", "Mo", "Mo", "Mo", "Mo", "Mo", "Mo", "Mo", "Mo", "Mo", "Mo", "Mo", "Mo", "Mo", "Mo", "Mo", "Mo", "Mo", "Mo", "Mo", "Mo", "Mo", "Mo", "Tl", "Mo", "Mo", "Mo", "Mo", "Mo", "Mo", "Mo", "Mo", "Mo", "Mo", "Mo", "Mo", "Mo", "Mo", "Mo", "Mo", "Mo", "Mo", "Mo", "Mo", "Mo", "Mo", "Mo", "Mo", "Mo", "Mo", "Mo", "Mo", "Mo", "Mo"], "cell": [[9.4533, 0.0, 0.0], [0.0, 7.046074, 0.0], [0.0, -3.053299, 20.233088]], "positions": [[2.990187, 3.614464, 15.806692], [1.433146, 1.461496, 16.317164], [2.975711, -0.571825, 17.069429], [1.413992, 4.337396, 17.814987], [2.996566, 2.209556, 18.483045], [1.421707, 0.118073, 19.178113], [2.993107, -1.982838, 19.894984], [1.417805, 5.994223, 0.347543], [2.998133, 3.889457, 1.055954], [1.421026, 1.798997, 1.763185], [2.987826, -0.338596, 2.430489], [1.396441, 4.588354, 3.158657], [2.980794, 2.529167, 3.883766], [1.410512, 0.403299, 4.454616], [1.342345, -1.216535, 15.02147], [1.477624, 3.252088, 13.80168], [9.360389, 1.006263, 13.636959], [1.577793, -1.141953, 12.591088], [9.414081, 3.742006, 11.792147], [1.52344, 1.615329, 11.253031], [9.420614, -0.44801, 10.567089], [1.540633, 4.411532, 9.751236], [9.402857, 2.352764, 9.056623], [1.532095, 0.220543, 8.518253], [0.005617, 5.096739, 7.681661], [1.502064, 2.951302, 6.757804], [9.358092, 0.694585, 6.489643], [2.816652, 5.229175, 5.241244], [6.141406, 3.614464, 15.806692], [4.584473, 1.460685, 16.315565], [6.12712, -0.571825, 17.069429], [4.565925, 4.334674, 17.815178], [6.148386, 2.209556, 18.483045], [4.573267, 0.117969, 19.176891], [6.143729, -1.982838, 19.894984], [4.568418, 5.986841, 0.353834], [6.1484, 3.889457, 1.055954], [4.572476, 1.793273, 1.757338], [6.144024, -0.338596, 2.430489], [4.551416, 4.584368, 3.172116], [6.188151, 2.529167, 3.883766], [4.565797, 0.363656, 4.429318], [4.490073, -1.212974, 15.022639], [4.631442, 3.258616, 13.805472], [3.057271, 1.007805, 13.616212], [4.732267, -1.148637, 12.590648], [3.107997, 3.743582, 11.802712], [4.676207, 1.609768, 11.271752], [3.112713, -0.443191, 10.591645], [4.693964, 4.41405, 9.777966], [3.088579, 2.337544, 9.075349], [4.687431, 0.212759, 8.552893], [3.112655, 5.144685, 7.767227], [4.633739, 3.048806, 6.458644], [3.043007, 0.597906, 6.490094], [6.163494, 5.229175, 5.241244], [9.292447, 3.615408, 15.806886], [7.7358, 1.461496, 16.317164], [9.278066, -0.570057, 17.064532], [7.717858, 4.337396, 17.814987], [9.299126, 2.208626, 18.484637], [7.724827, 0.118073, 19.178113], [9.295068, -1.982031, 19.89079], [7.719031, 5.994223, 0.347543], [9.299917, 3.890178, 1.068691], [7.723926, 1.798997, 1.763185], [9.292575, -0.324196, 2.438562], [7.706391, 4.588354, 3.158657], [9.311123, 2.557123, 3.952557], [7.721082, 0.403299, 4.454616], [7.637801, -1.216535, 15.02147], [7.78526, 3.252088, 13.80168], [6.210207, 1.007805, 13.616212], [7.886741, -1.141953, 12.591088], [6.266865, 3.743582, 11.802712], [7.828974, 1.615329, 11.253031], [6.275215, -0.443191, 10.591645], [7.847295, 4.411532, 9.751236], [6.263835, 2.337544, 9.075349], [7.842767, 0.220543, 8.518253], [6.351879, 5.144685, 7.767227], [7.765414, 2.951302, 6.757804], [6.219877, 0.597906, 6.490094], [9.216723, 5.189126, 5.251374]]}, "relaxed_by_dft_angstrom": {"symbols": ["Mo", "Mo", "Mo", "Mo", "Mo", "Mo", "Mo", "Mo", "Mo", "Mo", "Mo", "Mo", "Mo", "Mo", "Mo", "Mo", "Mo", "Mo", "Mo", "Mo", "Mo", "Mo", "Mo", "Mo", "Mo", "Mo", "Mo", "Mo", "Mo", "Mo", "Mo", "Mo", "Mo", "Mo", "Mo", "Mo", "Mo", "Mo", "Mo", "Mo", "Mo", "Mo", "Mo", "Mo", "Mo", "Mo", "Mo", "Mo", "Mo", "Mo", "Mo", "Mo", "Mo", "Tl", "Mo", "Mo", "Mo", "Mo", "Mo", "Mo", "Mo", "Mo", "Mo", "Mo", "Mo", "Mo", "Mo", "Mo", "Mo", "Mo", "Mo", "Mo", "Mo", "Mo", "Mo", "Mo", "Mo", "Mo", "Mo", "Mo", "Mo", "Mo", "Mo", "Mo"], "cell": [[9.4533, 0.0, 0.0], [0.0, 7.046074, 0.0], [0.0, -3.053299, 20.233088]], "positions": [[2.954283, 3.630793, 15.797225], [1.39348, 1.476384, 16.316358], [2.917362, -0.56146, 17.065923], [1.363955, 4.345129, 17.810254], [2.950194, 2.218595, 18.479997], [1.378912, 0.124024, 19.178096], [2.948994, -1.982025, 19.893824], [1.373729, 5.996015, 0.346659], [2.954432, 3.889727, 1.052186], [1.3841, 1.799751, 1.764702], [2.955034, -0.343139, 2.438493], [1.358695, 4.588543, 3.164029], [2.942161, 2.526794, 3.889543], [1.388463, 0.375305, 4.455047], [1.245095, -1.206733, 15.022525], [1.487145, 3.237789, 13.797429], [9.389061, 0.993211, 13.645443], [1.708549, -1.152825, 12.602948], [9.478745, 3.731009, 11.790759], [1.586885, 1.602168, 11.262164], [9.504789, -0.456453, 10.574648], [1.618541, 4.408145, 9.76331], [9.470025, 2.341856, 9.053385], [1.583416, 0.215274, 8.524394], [0.106451, 5.092951, 7.701476], [1.54147, 2.968051, 6.788787], [9.386318, 0.703415, 6.487774], [2.755209, 5.198129, 5.253621], [6.104938, 3.629115, 15.79579], [4.543877, 1.47247, 16.312338], [6.068988, -0.560632, 17.064577], [4.516278, 4.342339, 17.812003], [6.100793, 2.218712, 18.47748], [4.527685, 0.124417, 19.17588], [6.098505, -1.978911, 19.887912], [4.523011, 5.993325, 0.353814], [6.106396, 3.893217, 1.049323], [4.533333, 1.793723, 1.75475], [6.107226, -0.332408, 2.425778], [4.5022, 4.579004, 3.181111], [6.169279, 2.532097, 3.875781], [4.5495, 0.380085, 4.444115], [4.395051, -1.204945, 15.022797], [4.641535, 3.238674, 13.802064], [3.088759, 1.004496, 13.644155], [4.858421, -1.154958, 12.596449], [3.170591, 3.735951, 11.804549], [4.741524, 1.597922, 11.272531], [3.200077, -0.445714, 10.596144], [4.774079, 4.401523, 9.761273], [3.148663, 2.324258, 9.076276], [4.739168, 0.21984, 8.526769], [3.174199, 5.163936, 7.797225], [4.655842, 3.057874, 6.462365], [3.044024, 0.627788, 6.478128], [6.133212, 5.250444, 5.213571], [9.254981, 3.632431, 15.799776], [7.696378, 1.474678, 16.317703], [9.219934, -0.556984, 17.060329], [7.668623, 4.345382, 17.808299], [9.253458, 2.218246, 18.480956], [7.680153, 0.125266, 19.173119], [9.251848, -1.9778, 19.88636], [7.674121, 5.999694, 0.339327], [9.257796, 3.893577, 1.063483], [7.682868, 1.802807, 1.7506], [9.258506, -0.326294, 2.435642], [7.664242, 4.591682, 3.133927], [9.291667, 2.574176, 3.955042], [7.716497, 0.414722, 4.439963], [7.544445, -1.20832, 15.021246], [7.79776, 3.231181, 13.793658], [6.23467, 0.995066, 13.626965], [8.011105, -1.155235, 12.60425], [6.326222, 3.734485, 11.800414], [7.890254, 1.593725, 11.250232], [6.36035, -0.455029, 10.587299], [7.928998, 4.39899, 9.765886], [6.339423, 2.325682, 9.071518], [7.89975, 0.185339, 8.512041], [6.44182, 5.114648, 7.752172], [7.813159, 2.950405, 6.797527], [6.267426, 0.611335, 6.479957], [9.112068, 5.176528, 5.264101]]}}, {"cell": "Σ5(210) tilt boundary with one Tl", "site": "in place of one Mo, 0.1 Å from site 4, 12 neighbours at 2.65–3.31 Å and the next at 3.84", "energy_from_the_grain_eV": -1.471, "k_mesh": [4, 5, 2], "energy_eV": -423749.4972123195, "stress_GPa": [[1.2007, -0.0173, 0.4868], [-0.0173, 1.6804, -0.0205], [0.4868, -0.0205, -2.4947]], "total_site_moment_bohr_magnetons": 0.0, "start_made_by": "relaxation in the learned potential PET-OMat", "start_angstrom": {"symbols": ["Mo", "Mo", "Mo", "Mo", "Mo", "Mo", "Mo", "Mo", "Mo", "Mo", "Mo", "Mo", "Mo", "Mo", "Mo", "Mo", "Mo", "Mo", "Mo", "Mo", "Mo", "Mo", "Mo", "Mo", "Tl", "Mo", "Mo", "Mo", "Mo", "Mo", "Mo", "Mo", "Mo", "Mo", "Mo", "Mo", "Mo", "Mo", "Mo", "Mo", "Mo", "Mo", "Mo", "Mo", "Mo", "Mo", "Mo", "Mo", "Mo", "Mo", "Mo", "Mo", "Mo", "Mo", "Mo", "Mo", "Mo", "Mo", "Mo", "Mo", "Mo", "Mo", "Mo", "Mo", "Mo", "Mo", "Mo", "Mo", "Mo", "Mo", "Mo", "Mo", "Mo", "Mo", "Mo", "Mo", "Mo", "Mo", "Mo", "Mo", "Mo", "Mo", "Mo", "Mo"], "cell": [[9.4533, 0.0, 0.0], [0.0, 7.046074, 0.0], [0.0, -3.053299, 20.233088]], "positions": [[2.992111, 3.584872, 15.828843], [1.434488, 1.428183, 16.319595], [2.976001, -0.614711, 17.088544], [1.414658, 4.293178, 17.829125], [2.997587, 2.160772, 18.491589], [1.423764, 0.067584, 19.186013], [2.99495, -2.040954, 19.908223], [1.419856, 5.930101, 0.35686], [3.003435, 3.827373, 1.069], [1.423832, 1.728555, 1.763863], [2.991819, -0.394998, 2.447205], [1.409688, 4.516004, 3.169266], [3.013573, 2.460052, 3.927167], [1.41601, 0.314292, 4.470437], [1.339431, -1.217632, 15.03478], [1.479756, 3.295055, 13.819634], [9.36039, 1.039612, 13.58406], [1.57911, -1.077682, 12.61206], [9.414082, 3.815197, 11.83471], [1.521873, 1.681563, 11.272244], [9.420615, -0.373412, 10.58217], [1.580718, 4.47706, 9.837835], [9.402858, 2.428225, 9.095341], [1.556253, 0.334888, 8.542729], [0.005618, 5.077908, 7.661281], [1.525284, 2.986437, 6.190986], [9.358093, 0.828324, 6.495714], [2.913579, 5.161459, 5.274618], [6.139485, 3.584872, 15.828843], [4.584474, 1.427372, 16.323949], [6.126833, -0.614711, 17.088544], [4.565926, 4.293227, 17.831535], [6.147367, 2.160772, 18.491589], [4.573268, 0.069532, 19.192798], [6.141887, -2.040954, 19.908223], [4.568419, 5.926543, 0.363923], [6.1431, 3.827373, 1.069], [4.572477, 1.727755, 1.771089], [6.140032, -0.394998, 2.447205], [4.551417, 4.510815, 3.200168], [6.155374, 2.460052, 3.927167], [4.565798, 0.309508, 4.481884], [4.490074, -1.217551, 15.036459], [4.631443, 3.281045, 13.826223], [3.058189, 1.047679, 13.627421], [4.732268, -1.077867, 12.605358], [3.119937, 3.806316, 11.825296], [4.676208, 1.685213, 11.258424], [3.124375, -0.363005, 10.590236], [4.693965, 4.493419, 9.771714], [3.098625, 2.434366, 9.05675], [4.687432, 0.308403, 8.519909], [3.20284, 5.194521, 7.767284], [4.63374, 3.054672, 6.815806], [3.057221, 0.759332, 6.486111], [6.066568, 5.161459, 5.274618], [9.292448, 3.584207, 15.832208], [7.734459, 1.428183, 16.319595], [9.278067, -0.611462, 17.085755], [7.717193, 4.293178, 17.829125], [9.299127, 2.15927, 18.491259], [7.722771, 0.067584, 19.186013], [9.295069, -2.03774, 19.890964], [7.716981, 5.930101, 0.35686], [9.299918, 3.82747, 1.061993], [7.721122, 1.728555, 1.763863], [9.292576, -0.380497, 2.413192], [7.693145, 4.516004, 3.169266], [9.311124, 2.448255, 3.893923], [7.715585, 0.314292, 4.470437], [7.640716, -1.217632, 15.03478], [7.783129, 3.295055, 13.819634], [6.20929, 1.047679, 13.627421], [7.885425, -1.077682, 12.61206], [6.254926, 3.806316, 11.825296], [7.830542, 1.681563, 11.272244], [6.263554, -0.363005, 10.590236], [7.807211, 4.47706, 9.837835], [6.25379, 2.434366, 9.05675], [7.818611, 0.334888, 8.542729], [6.261695, 5.194521, 7.767284], [7.742196, 2.986437, 6.190986], [6.205665, 0.759332, 6.486111], [9.216724, 5.215666, 5.04856]]}, "relaxed_by_dft_angstrom": {"symbols": ["Mo", "Mo", "Mo", "Mo", "Mo", "Mo", "Mo", "Mo", "Mo", "Mo", "Mo", "Mo", "Mo", "Mo", "Mo", "Mo", "Mo", "Mo", "Mo", "Mo", "Mo", "Mo", "Mo", "Mo", "Tl", "Mo", "Mo", "Mo", "Mo", "Mo", "Mo", "Mo", "Mo", "Mo", "Mo", "Mo", "Mo", "Mo", "Mo", "Mo", "Mo", "Mo", "Mo", "Mo", "Mo", "Mo", "Mo", "Mo", "Mo", "Mo", "Mo", "Mo", "Mo", "Mo", "Mo", "Mo", "Mo", "Mo", "Mo", "Mo", "Mo", "Mo", "Mo", "Mo", "Mo", "Mo", "Mo", "Mo", "Mo", "Mo", "Mo", "Mo", "Mo", "Mo", "Mo", "Mo", "Mo", "Mo", "Mo", "Mo", "Mo", "Mo", "Mo", "Mo"], "cell": [[9.4533, 0.0, 0.0], [0.0, 7.046074, 0.0], [0.0, -3.053299, 20.233088]], "positions": [[2.973134, 3.566547, 15.831842], [1.417537, 1.41451, 16.317871], [2.931761, -0.63186, 17.08744], [1.388069, 4.279213, 17.831782], [2.976535, 2.143143, 18.489975], [1.405548, 0.051023, 19.182353], [2.977028, -2.056259, 19.900524], [1.403581, 5.91264, 0.357358], [2.985754, 3.805931, 1.071556], [1.408256, 1.704312, 1.762438], [2.988545, -0.40918, 2.442985], [1.405661, 4.491189, 3.172943], [2.992101, 2.409568, 3.922981], [1.419696, 0.270025, 4.488615], [1.246278, -1.227594, 15.027513], [1.499798, 3.291926, 13.825696], [9.373065, 1.045594, 13.568777], [1.647702, -1.056948, 12.608925], [9.441335, 3.849227, 11.8552], [1.547459, 1.70796, 11.275718], [9.457822, -0.366638, 10.571957], [1.612881, 4.496006, 9.837223], [9.432498, 2.451132, 9.131804], [1.562639, 0.354025, 8.536505], [-0.004262, 5.095097, 7.665814], [1.522747, 3.026559, 6.131054], [9.367637, 0.940755, 6.504343], [2.970309, 5.153405, 5.230696], [6.122367, 3.575757, 15.826606], [4.563144, 1.416171, 16.31919], [6.082541, -0.629156, 17.084947], [4.538714, 4.278842, 17.835892], [6.125453, 2.145638, 18.486608], [4.554051, 0.055805, 19.187938], [6.120355, -2.057905, 19.901534], [4.552847, 5.907965, 0.366597], [6.123485, 3.805876, 1.067895], [4.56117, 1.704991, 1.768577], [6.133243, -0.412126, 2.447469], [4.562238, 4.48275, 3.199349], [6.153329, 2.417638, 3.926233], [4.575978, 0.283358, 4.493845], [4.396131, -1.228218, 15.038152], [4.642025, 3.279264, 13.831607], [3.070406, 1.050762, 13.623202], [4.801679, -1.055875, 12.619602], [3.14929, 3.833208, 11.829611], [4.705923, 1.702766, 11.263258], [3.162694, -0.340373, 10.59871], [4.720608, 4.518461, 9.781186], [3.124849, 2.458717, 9.056014], [4.701736, 0.315985, 8.53543], [3.222888, 5.231004, 7.75669], [4.651487, 3.0858, 6.83375], [3.063376, 0.800974, 6.503887], [6.080452, 5.161411, 5.266825], [9.275832, 3.566196, 15.834461], [7.71369, 1.419615, 16.315671], [9.236941, -0.62391, 17.085231], [7.689761, 4.280324, 17.830063], [9.277085, 2.145343, 18.492096], [7.70207, 0.052627, 19.182057], [9.274788, -2.053262, 19.879802], [7.700382, 5.913467, 0.356615], [9.281492, 3.806898, 1.059884], [7.708247, 1.705521, 1.762722], [9.286857, -0.390811, 2.400135], [7.710016, 4.492994, 3.1682], [9.299379, 2.415645, 3.882912], [7.731265, 0.268495, 4.484815], [7.565716, -1.217651, 15.036013], [7.792819, 3.302796, 13.828997], [6.218429, 1.058096, 13.6435], [7.950237, -1.057874, 12.611296], [6.281446, 3.82862, 11.831736], [7.865142, 1.70532, 11.282018], [6.296727, -0.338916, 10.605393], [7.832474, 4.496575, 9.85579], [6.275818, 2.447028, 9.05939], [7.830253, 0.349899, 8.544201], [6.275588, 5.228115, 7.796291], [7.72541, 3.051505, 6.117237], [6.206398, 0.783175, 6.499755], [9.263399, 5.237805, 5.029019]]}}], "run_times": ["r²SCAN equation of state in the DFT code (1 atoms): 13 s on 16 vCPUs (Intel Xeon).", "vibrations with the learned potential PET-OMat (128 atoms): 84 s on 16 vCPUs (AMD EPYC).", "search for sites, and vibrations, with the learned potential PET-OMat, 4 runs (84 to 128 atoms): 114 to 165 s each on 16 vCPUs (AMD EPYC, Intel Xeon).", "r²SCAN relaxation, 10 runs (84 to 128 atoms): 46 to 662 s each on 16 vCPUs (AMD EPYC, Intel Xeon).", "search for the boundary's structure with the learned potential PET-OMat, 3 runs (84 to 108 atoms): 34 to 50 s each on 16 vCPUs (AMD EPYC).", "r²SCAN relaxation, 4 runs (96 atoms): 144 to 482 s each on 60 vCPUs (AMD EPYC)."]}